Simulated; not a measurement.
{"material": "Mo in Au at 900 K", "family": "solutes at the grain boundaries of liners, plugs and other chip metals", "design": {"metal": "Au", "solute": "Mo", "kelvin": 900}, "subject": "A solute's segregation to high-angle grain boundaries of a metal", "method": "The DFT code: r²SCAN with PAW at 420 eV and Gaussian smearing of 0.2 eV, extrapolated to none, with spin where the host is Co, and a starting spin on solutes that may keep one. One solute lies in a crystal of 96 to 128 atoms, or at one of three high-angle boundaries in a periodic bicrystal of 80 to 112. The learned potential PET-OMat (or PET-MAD, for Ti, and for O and F in Co, Mo and W) picks up to four sites at each, and DFT relaxes them. The boundaries' widths, the harmonic vibrations and the thermal expansion come from such a potential. White and Coghlan's isotherm combines the sites. Each energy is corrected, from DFT's stress, for the strain that the cell would release if the grain could swell or the boundary widen. The boundary's stiffness is the potential's.", "check_against_measurements": {"summary": "No usable free energy of one solute was found measured in any of these metals, so the checks are on others. On fourteen pairs in Cu, Ni, Al, Pt and Nb, the change between two solutes was 0.28 eV off, against 0.46 for predicting no change, and on ten in Fe it was 0.55 against 0.35, mostly since P and S were 1.1 and 0.7 eV too strong, with nearly every large change in the right direction. The measured values were about 0.6 of ours, so the error grows with the strength. Four pairs in hcp metals were checked, which is too few for a verdict. Ca and Y in Mg (−0.37 and −0.25 eV) were near the −0.32 and −0.27 that we derived from single boundaries' profiles (Mouhib 2024, whose own value from the peak is about −0.16, and Robson 2016). Co and Cr in Zr were too strong by 1.2 and 0.5 eV, against tracer diffusion's −0.07 and 0 (Corvalán Moya 2007), and the cause is unchecked. In an as-grown Ru film, which needn't be at equilibrium, one impurity that segregates in our calculation wasn't enriched at the boundaries (Wang and co-workers). Nothing checks the deepest site or the added volume, and the clean boundaries' energies, which the reports print, failed a check against hot metals, by threefold in W and Mo.", "properties": {"free energy of segregation to the boundaries": {"bar": "unchecked", "least_change_taken_as_resolved": "0.7 eV"}}, "failed": {"a clean boundary's energy": "an error in a change of 0.60 in the logarithm, against a bar of 0.30 and 0.50 for predicting no change"}}, "limits": "Three ordered boundaries stand for a polycrystal's. The sites fill independently, so solutes neither attract nor repel one another, beyond their own images 5 to 10 Å away. Whether the solute would dissolve or precipitate isn't tested. A site is set aside if the boundary rebuilds around it and stays so without the solute. In the small cell one grain can slide about 1 Å towards a solute. Such sites are kept, and their number is rough. A solute with no preference comes out near −0.05 eV, since the sites that are counted can make several monolayers. The boundaries in Ti, hcp Co and Au include twins or other boundaries of low energy, since some that are more general rebuild in the potential. r²SCAN in the DFT code gives hcp Co a fault of −75 mJ/m², against a measured 27 (Korner 1983), and magnetises Pd, which is held nonmagnetic here. The causes are unchecked. A solute with spin starts from one state in each cell, and no lower one is sought. In test cells of non-magnetic metals, of which only Cu's had a grain boundary, other starts lowered none by more than 0.13 eV, except Co in Au (0.7 eV). At the twist boundaries of Ti and hcp Co, the k-mesh lacks some of the cell's symmetry along its long axis, which the DFT code may warn of. The effect wasn't measured.", "values": [{"property": "volume that one dissolved atom adds", "value": 0.105, "unit": "Å³"}, {"property": "free energy of segregation to the boundaries", "value": -0.11, "unit": "eV"}, {"property": "segregation energy at the deepest site that was calculated", "value": -0.054, "unit": "eV"}], "free_energy_of_segregation_eV_by_kelvin": {"400": -0.044, "500": -0.054, "600": -0.066, "700": -0.08, "800": -0.094, "900": -0.11}, "report": "Au is fcc here, with a = 4.124 Å and a bulk modulus of 153 GPa.\nIn the grain, Mo (in place of one Au, 12 neighbours at 2.90 Å and the next at 4.14, +2.4 µB) changes the volume by +0.11 Å³, or +1% of one Au atom's. The learned potential PET-OMat relaxed that cell, and r²SCAN relaxed it further.\nThe energy to move one Mo from the grain to each site, without vibrations, so that a negative one attracts it. The learned potential PET-OMat picked and first relaxed these sites, and r²SCAN in the DFT code relaxed them further wherever its forces asked for that. A site's number names a place in that clean boundary, and is the same for every solute in this metal. Its count can take in other sites that are nearly alike.\n  Σ9(221) tilt, clean 0.28 J/m² at 0 K:\n    +0.06 eV, counted as 3.9 sites/nm² (in place of one Au, 0.0 Å from site 10, with like sites only 2.92 Å apart, 12 neighbours at 2.85–2.95 Å and the next at 4.09, +2.5 µB)\n    +0.06 eV, counted as 11.8 sites/nm² (in place of one Au, 0.0 Å from site 8, with like sites only 2.91 Å apart, 12 neighbours at 2.88–3.00 Å and the next at 4.03, +2.4 µB)\n    +0.12 eV, counted as 7.8 sites/nm² (in place of one Au, 0.0 Å from site 4, with like sites only 2.92 Å apart, 11 neighbours at 2.85–2.95 Å and the next at 3.61, +2.5 µB)\n  Σ11(113) tilt, clean 0.12 J/m² at 0 K:\n    -0.01 eV, counted as 14.2 sites/nm² (in place of one Au, 0.0 Å from site 2, with like sites only 2.92 Å apart, 12 neighbours at 2.85–2.96 Å and the next at 4.11, +2.3 µB)\n    +0.04 eV, counted as 7.1 sites/nm² (in place of one Au, 0.0 Å from site 4, with like sites only 2.86 Å apart, 12 neighbours at 2.86–2.95 Å and the next at 4.04, +2.4 µB)\n    +0.08 eV, counted as 7.1 sites/nm² (in place of one Au, 0.0 Å from site 3, with like sites only 2.92 Å apart, 12 neighbours at 2.91–2.97 Å and the next at 4.14, +2.6 µB)\n  Σ5(100) twist, clean 0.32 J/m² at 0 K:\n    -0.05 eV, counted as 18.8 sites/nm² (in place of one Au, 0.0 Å from site 4, with like sites only 2.85 Å apart, 12 neighbours at 2.84–3.03 Å and the next at 4.07, +2.3 µB)\n    +0.05 eV, counted as 4.7 sites/nm² (in place of one Au, 0.0 Å from site 5, 12 neighbours at 2.86–2.92 Å and the next at 4.12, +2.3 µB)\n    +0.18 eV, counted as 18.8 sites/nm² (in place of one Au, 0.0 Å from site 1, with like sites only 2.70 Å apart, 10 neighbours at 2.67–2.95 Å and the next at 3.72, +2.2 µB)\nTo the three boundaries together, at 900 K and a quarter of a monolayer, the free energy of segregation is -0.11 eV. It would be -0.05 without the vibrations and thermal expansion, which are the learned potential's, on the structures that it relaxed.", "cells": [{"cell": "clean grain", "dft_version": "0.2.0", "k_mesh": [6, 6, 6], "energy_eV": -1421658.4147126144, "stress_GPa": [[-0.0061, 0.0, 0.0], [0.0, -0.0061, 0.0], [0.0, 0.0, -0.0061]], "total_site_moment_bohr_magnetons": 0.0, "start_made_by": "the ideal lattice", "start_angstrom": {"symbols": ["Au", "Au", "Au", "Au", "Au", "Au", "Au", "Au", "Au", "Au", "Au", "Au", "Au", "Au", "Au", "Au", "Au", "Au", "Au", "Au", "Au", "Au", "Au", "Au", "Au", "Au", "Au", "Au", "Au", "Au", "Au", "Au", "Au", "Au", "Au", "Au", "Au", "Au", "Au", "Au", "Au", "Au", "Au", "Au", "Au", "Au", "Au", "Au", "Au", "Au", "Au", "Au", "Au", "Au", "Au", "Au", "Au", "Au", "Au", "Au", "Au", "Au", "Au", "Au", "Au", "Au", "Au", "Au", "Au", "Au", "Au", "Au", "Au", "Au", "Au", "Au", "Au", "Au", "Au", "Au", "Au", "Au", "Au", "Au", "Au", "Au", "Au", "Au", "Au", "Au", "Au", "Au", "Au", "Au", "Au", "Au", "Au", "Au", "Au", "Au", "Au", "Au", "Au", "Au", "Au", "Au", "Au", "Au"], "cell": [[12.3729, 0.0, 0.0], [0.0, 12.3729, 0.0], [0.0, 0.0, 12.3729]], "positions": [[0.0, 0.0, 0.0], [0.0, 2.06215, 2.06215], [2.06215, 0.0, 2.06215], [2.06215, 2.06215, 0.0], [0.0, 0.0, 4.1243], [0.0, 2.06215, 6.18645], [2.06215, 0.0, 6.18645], [2.06215, 2.06215, 4.1243], [0.0, 0.0, 8.2486], [0.0, 2.06215, 10.31075], [2.06215, 0.0, 10.31075], [2.06215, 2.06215, 8.2486], [0.0, 4.1243, 0.0], [0.0, 6.18645, 2.06215], [2.06215, 4.1243, 2.06215], [2.06215, 6.18645, 0.0], [0.0, 4.1243, 4.1243], [0.0, 6.18645, 6.18645], [2.06215, 4.1243, 6.18645], [2.06215, 6.18645, 4.1243], [0.0, 4.1243, 8.2486], [0.0, 6.18645, 10.31075], [2.06215, 4.1243, 10.31075], [2.06215, 6.18645, 8.2486], [0.0, 8.2486, 0.0], [0.0, 10.31075, 2.06215], [2.06215, 8.2486, 2.06215], [2.06215, 10.31075, 0.0], [0.0, 8.2486, 4.1243], [0.0, 10.31075, 6.18645], [2.06215, 8.2486, 6.18645], [2.06215, 10.31075, 4.1243], [0.0, 8.2486, 8.2486], [0.0, 10.31075, 10.31075], [2.06215, 8.2486, 10.31075], [2.06215, 10.31075, 8.2486], [4.1243, 0.0, 0.0], [4.1243, 2.06215, 2.06215], [6.18645, 0.0, 2.06215], [6.18645, 2.06215, 0.0], [4.1243, 0.0, 4.1243], [4.1243, 2.06215, 6.18645], [6.18645, 0.0, 6.18645], [6.18645, 2.06215, 4.1243], [4.1243, 0.0, 8.2486], [4.1243, 2.06215, 10.31075], [6.18645, 0.0, 10.31075], [6.18645, 2.06215, 8.2486], [4.1243, 4.1243, 0.0], [4.1243, 6.18645, 2.06215], [6.18645, 4.1243, 2.06215], [6.18645, 6.18645, 0.0], [4.1243, 4.1243, 4.1243], [4.1243, 6.18645, 6.18645], [6.18645, 4.1243, 6.18645], [6.18645, 6.18645, 4.1243], [4.1243, 4.1243, 8.2486], [4.1243, 6.18645, 10.31075], [6.18645, 4.1243, 10.31075], [6.18645, 6.18645, 8.2486], [4.1243, 8.2486, 0.0], [4.1243, 10.31075, 2.06215], [6.18645, 8.2486, 2.06215], [6.18645, 10.31075, 0.0], [4.1243, 8.2486, 4.1243], [4.1243, 10.31075, 6.18645], [6.18645, 8.2486, 6.18645], [6.18645, 10.31075, 4.1243], [4.1243, 8.2486, 8.2486], [4.1243, 10.31075, 10.31075], [6.18645, 8.2486, 10.31075], [6.18645, 10.31075, 8.2486], [8.2486, 0.0, 0.0], [8.2486, 2.06215, 2.06215], [10.31075, 0.0, 2.06215], [10.31075, 2.06215, 0.0], [8.2486, 0.0, 4.1243], [8.2486, 2.06215, 6.18645], [10.31075, 0.0, 6.18645], [10.31075, 2.06215, 4.1243], [8.2486, 0.0, 8.2486], [8.2486, 2.06215, 10.31075], [10.31075, 0.0, 10.31075], [10.31075, 2.06215, 8.2486], [8.2486, 4.1243, 0.0], [8.2486, 6.18645, 2.06215], [10.31075, 4.1243, 2.06215], [10.31075, 6.18645, 0.0], [8.2486, 4.1243, 4.1243], [8.2486, 6.18645, 6.18645], [10.31075, 4.1243, 6.18645], [10.31075, 6.18645, 4.1243], [8.2486, 4.1243, 8.2486], [8.2486, 6.18645, 10.31075], [10.31075, 4.1243, 10.31075], [10.31075, 6.18645, 8.2486], [8.2486, 8.2486, 0.0], [8.2486, 10.31075, 2.06215], [10.31075, 8.2486, 2.06215], [10.31075, 10.31075, 0.0], [8.2486, 8.2486, 4.1243], [8.2486, 10.31075, 6.18645], [10.31075, 8.2486, 6.18645], [10.31075, 10.31075, 4.1243], [8.2486, 8.2486, 8.2486], [8.2486, 10.31075, 10.31075], [10.31075, 8.2486, 10.31075], [10.31075, 10.31075, 8.2486]]}, "relaxed_by_dft_angstrom": {"symbols": ["Au", "Au", "Au", "Au", "Au", "Au", "Au", "Au", "Au", "Au", "Au", "Au", "Au", "Au", "Au", "Au", "Au", "Au", "Au", "Au", "Au", "Au", "Au", "Au", "Au", "Au", "Au", "Au", "Au", "Au", "Au", "Au", "Au", "Au", "Au", "Au", "Au", "Au", "Au", "Au", "Au", "Au", "Au", "Au", "Au", "Au", "Au", "Au", "Au", "Au", "Au", "Au", "Au", "Au", "Au", "Au", "Au", "Au", "Au", "Au", "Au", "Au", "Au", "Au", "Au", "Au", "Au", "Au", "Au", "Au", "Au", "Au", "Au", "Au", "Au", "Au", "Au", "Au", "Au", "Au", "Au", "Au", "Au", "Au", "Au", "Au", "Au", "Au", "Au", "Au", "Au", "Au", "Au", "Au", "Au", "Au", "Au", "Au", "Au", "Au", "Au", "Au", "Au", "Au", "Au", "Au", "Au", "Au"], "cell": [[12.3729, 0.0, 0.0], [0.0, 12.3729, 0.0], [0.0, 0.0, 12.3729]], "positions": [[0.0, 0.0, 0.0], [0.0, 2.06215, 2.06215], [2.06215, 0.0, 2.06215], [2.06215, 2.06215, 0.0], [0.0, 0.0, 4.1243], [0.0, 2.06215, 6.18645], [2.06215, 0.0, 6.18645], [2.06215, 2.06215, 4.1243], [0.0, 0.0, 8.2486], [0.0, 2.06215, 10.31075], [2.06215, 0.0, 10.31075], [2.06215, 2.06215, 8.2486], [0.0, 4.1243, 0.0], [0.0, 6.18645, 2.06215], [2.06215, 4.1243, 2.06215], [2.06215, 6.18645, 0.0], [0.0, 4.1243, 4.1243], [0.0, 6.18645, 6.18645], [2.06215, 4.1243, 6.18645], [2.06215, 6.18645, 4.1243], [0.0, 4.1243, 8.2486], [0.0, 6.18645, 10.31075], [2.06215, 4.1243, 10.31075], [2.06215, 6.18645, 8.2486], [0.0, 8.2486, 0.0], [0.0, 10.31075, 2.06215], [2.06215, 8.2486, 2.06215], [2.06215, 10.31075, 0.0], [0.0, 8.2486, 4.1243], [0.0, 10.31075, 6.18645], [2.06215, 8.2486, 6.18645], [2.06215, 10.31075, 4.1243], [0.0, 8.2486, 8.2486], [0.0, 10.31075, 10.31075], [2.06215, 8.2486, 10.31075], [2.06215, 10.31075, 8.2486], [4.1243, 0.0, 0.0], [4.1243, 2.06215, 2.06215], [6.18645, 0.0, 2.06215], [6.18645, 2.06215, 0.0], [4.1243, 0.0, 4.1243], [4.1243, 2.06215, 6.18645], [6.18645, 0.0, 6.18645], [6.18645, 2.06215, 4.1243], [4.1243, 0.0, 8.2486], [4.1243, 2.06215, 10.31075], [6.18645, 0.0, 10.31075], [6.18645, 2.06215, 8.2486], [4.1243, 4.1243, 0.0], [4.1243, 6.18645, 2.06215], [6.18645, 4.1243, 2.06215], [6.18645, 6.18645, 0.0], [4.1243, 4.1243, 4.1243], [4.1243, 6.18645, 6.18645], [6.18645, 4.1243, 6.18645], [6.18645, 6.18645, 4.1243], [4.1243, 4.1243, 8.2486], [4.1243, 6.18645, 10.31075], [6.18645, 4.1243, 10.31075], [6.18645, 6.18645, 8.2486], [4.1243, 8.2486, 0.0], [4.1243, 10.31075, 2.06215], [6.18645, 8.2486, 2.06215], [6.18645, 10.31075, 0.0], [4.1243, 8.2486, 4.1243], [4.1243, 10.31075, 6.18645], [6.18645, 8.2486, 6.18645], [6.18645, 10.31075, 4.1243], [4.1243, 8.2486, 8.2486], [4.1243, 10.31075, 10.31075], [6.18645, 8.2486, 10.31075], [6.18645, 10.31075, 8.2486], [8.2486, 0.0, 0.0], [8.2486, 2.06215, 2.06215], [10.31075, 0.0, 2.06215], [10.31075, 2.06215, 0.0], [8.2486, 0.0, 4.1243], [8.2486, 2.06215, 6.18645], [10.31075, 0.0, 6.18645], [10.31075, 2.06215, 4.1243], [8.2486, 0.0, 8.2486], [8.2486, 2.06215, 10.31075], [10.31075, 0.0, 10.31075], [10.31075, 2.06215, 8.2486], [8.2486, 4.1243, 0.0], [8.2486, 6.18645, 2.06215], [10.31075, 4.1243, 2.06215], [10.31075, 6.18645, 0.0], [8.2486, 4.1243, 4.1243], [8.2486, 6.18645, 6.18645], [10.31075, 4.1243, 6.18645], [10.31075, 6.18645, 4.1243], [8.2486, 4.1243, 8.2486], [8.2486, 6.18645, 10.31075], [10.31075, 4.1243, 10.31075], [10.31075, 6.18645, 8.2486], [8.2486, 8.2486, 0.0], [8.2486, 10.31075, 2.06215], [10.31075, 8.2486, 2.06215], [10.31075, 10.31075, 0.0], [8.2486, 8.2486, 4.1243], [8.2486, 10.31075, 6.18645], [10.31075, 8.2486, 6.18645], [10.31075, 10.31075, 4.1243], [8.2486, 8.2486, 8.2486], [8.2486, 10.31075, 10.31075], [10.31075, 8.2486, 10.31075], [10.31075, 10.31075, 8.2486]]}}, {"cell": "grain with one Mo", "site": "in place of one Au, 12 neighbours at 2.90 Å and the next at 4.14, +2.4 µB", "energy_from_the_grain_eV": 0.0, "dft_version": "0.2.0", "k_mesh": [6, 6, 6], "energy_eV": -1413461.201161429, "stress_GPa": [[-0.0146, -0.0, -0.0], [-0.0, -0.0146, -0.0], [-0.0, -0.0, -0.0146]], "total_site_moment_bohr_magnetons": 2.87, "start_made_by": "relaxation in the learned potential PET-OMat", "start_angstrom": {"symbols": ["Mo", "Au", "Au", "Au", "Au", "Au", "Au", "Au", "Au", "Au", "Au", "Au", "Au", "Au", "Au", "Au", "Au", "Au", "Au", "Au", "Au", "Au", "Au", "Au", "Au", "Au", "Au", "Au", "Au", "Au", "Au", "Au", "Au", "Au", "Au", "Au", "Au", "Au", "Au", "Au", "Au", "Au", "Au", "Au", "Au", "Au", "Au", "Au", "Au", "Au", "Au", "Au", "Au", "Au", "Au", "Au", "Au", "Au", "Au", "Au", "Au", "Au", "Au", "Au", "Au", "Au", "Au", "Au", "Au", "Au", "Au", "Au", "Au", "Au", "Au", "Au", "Au", "Au", "Au", "Au", "Au", "Au", "Au", "Au", "Au", "Au", "Au", "Au", "Au", "Au", "Au", "Au", "Au", "Au", "Au", "Au", "Au", "Au", "Au", "Au", "Au", "Au", "Au", "Au", "Au", "Au", "Au", "Au"], "cell": [[12.3729, 0.0, 0.0], [0.0, 12.3729, 0.0], [0.0, 0.0, 12.3729]], "positions": [[0.001142, 0.002503, 0.005775], [0.001142, 2.034183, 2.037455], [2.032822, 0.002503, 2.037455], [2.032822, 2.034183, 0.005775], [0.001142, 0.002503, 4.173772], [0.001142, 2.080464, 6.192225], [2.079102, 0.002503, 6.192225], [2.058995, 2.060357, 4.123892], [0.001142, 0.002503, 8.210678], [0.001142, 2.034183, 10.346995], [2.032822, 0.002503, 10.346995], [2.058995, 2.060357, 8.260558], [0.001142, 4.1705, 0.005775], [0.001142, 6.188953, 2.083736], [2.058995, 4.12062, 2.063629], [2.079102, 6.188953, 0.005775], [0.001142, 4.117266, 4.120537], [0.001142, 6.188953, 6.192225], [2.06443, 4.128196, 6.192225], [2.06443, 6.188953, 4.131467], [0.001142, 4.117266, 8.263913], [0.001142, 6.188953, 10.300715], [2.058995, 4.12062, 10.320821], [2.06443, 6.188953, 8.252983], [0.001142, 8.207406, 0.005775], [0.001142, 10.343723, 2.037455], [2.058995, 8.257286, 2.063629], [2.032822, 10.343723, 0.005775], [0.001142, 8.260641, 4.120537], [0.001142, 10.297443, 6.192225], [2.06443, 8.249711, 6.192225], [2.058995, 10.31755, 4.123892], [0.001142, 8.260641, 8.263913], [0.001142, 10.343723, 10.346995], [2.058995, 8.257286, 10.320821], [2.058995, 10.31755, 8.260558], [4.169138, 0.002503, 0.005775], [4.119259, 2.060357, 2.063629], [6.187592, 0.002503, 2.083736], [6.187592, 2.080464, 0.005775], [4.115904, 0.002503, 4.120537], [4.126834, 2.065791, 6.192225], [6.187592, 0.002503, 6.192225], [6.187592, 2.065791, 4.131467], [4.115904, 0.002503, 8.263913], [4.119259, 2.060357, 10.320821], [6.187592, 0.002503, 10.300715], [6.187592, 2.065791, 8.252983], [4.115904, 4.117266, 0.005775], [4.126834, 6.188953, 2.069063], [6.187592, 4.128196, 2.069063], [6.187592, 6.188953, 0.005775], [4.122189, 4.123551, 4.126823], [4.126314, 6.188953, 6.192225], [6.187592, 4.127676, 6.192225], [6.187592, 6.188953, 4.130948], [4.122189, 4.123551, 8.257627], [4.126834, 6.188953, 10.315387], [6.187592, 4.128196, 10.315387], [6.187592, 6.188953, 8.253502], [4.115904, 8.260641, 0.005775], [4.119259, 10.31755, 2.063629], [6.187592, 8.249711, 2.069063], [6.187592, 10.297443, 0.005775], [4.122189, 8.254355, 4.126823], [4.126834, 10.312115, 6.192225], [6.187592, 8.25023, 6.192225], [6.187592, 10.312115, 4.131467], [4.122189, 8.254355, 8.257627], [4.119259, 10.31755, 10.320821], [6.187592, 8.249711, 10.315387], [6.187592, 10.312115, 8.252983], [8.206045, 0.002503, 0.005775], [8.255924, 2.060357, 2.063629], [10.342361, 0.002503, 2.037455], [10.342361, 2.034183, 0.005775], [8.259279, 0.002503, 4.120537], [8.248349, 2.065791, 6.192225], [10.296081, 0.002503, 6.192225], [10.316188, 2.060357, 4.123892], [8.259279, 0.002503, 8.263913], [8.255924, 2.060357, 10.320821], [10.342361, 0.002503, 10.346995], [10.316188, 2.060357, 8.260558], [8.259279, 4.117266, 0.005775], [8.248349, 6.188953, 2.069063], [10.316188, 4.12062, 2.063629], [10.296081, 6.188953, 0.005775], [8.252994, 4.123551, 4.126823], [8.248869, 6.188953, 6.192225], [10.310753, 4.128196, 6.192225], [10.310753, 6.188953, 4.131467], [8.252994, 4.123551, 8.257627], [8.248349, 6.188953, 10.315387], [10.316188, 4.12062, 10.320821], [10.310753, 6.188953, 8.252983], [8.259279, 8.260641, 0.005775], [8.255924, 10.31755, 2.063629], [10.316188, 8.257286, 2.063629], [10.342361, 10.343723, 0.005775], [8.252994, 8.254355, 4.126823], [8.248349, 10.312115, 6.192225], [10.310753, 8.249711, 6.192225], [10.316188, 10.31755, 4.123892], [8.252994, 8.254355, 8.257627], [8.255924, 10.31755, 10.320821], [10.316188, 8.257286, 10.320821], [10.316188, 10.31755, 8.260558]]}, "relaxed_by_dft_angstrom": {"symbols": ["Mo", "Au", "Au", "Au", "Au", "Au", "Au", "Au", "Au", "Au", "Au", "Au", "Au", "Au", "Au", "Au", "Au", "Au", "Au", "Au", "Au", "Au", "Au", "Au", "Au", "Au", "Au", "Au", "Au", "Au", "Au", "Au", "Au", "Au", "Au", "Au", "Au", "Au", "Au", "Au", "Au", "Au", "Au", "Au", "Au", "Au", "Au", "Au", "Au", "Au", "Au", "Au", "Au", "Au", "Au", "Au", "Au", "Au", "Au", "Au", "Au", "Au", "Au", "Au", "Au", "Au", "Au", "Au", "Au", "Au", "Au", "Au", "Au", "Au", "Au", "Au", "Au", "Au", "Au", "Au", "Au", "Au", "Au", "Au", "Au", "Au", "Au", "Au", "Au", "Au", "Au", "Au", "Au", "Au", "Au", "Au", "Au", "Au", "Au", "Au", "Au", "Au", "Au", "Au", "Au", "Au", "Au", "Au"], "cell": [[12.3729, 0.0, 0.0], [0.0, 12.3729, 0.0], [0.0, 0.0, 12.3729]], "positions": [[0.001142, 0.002503, 0.005775], [0.001142, 2.050364, 2.053636], [2.049002, 0.002503, 2.053636], [2.049002, 2.050364, 0.005775], [0.001142, 0.002503, 4.147278], [0.001142, 2.068817, 6.192225], [2.067456, 0.002503, 6.192225], [2.063182, 2.064543, 4.128534], [0.001142, 0.002503, 8.237172], [0.001142, 2.050364, 10.330814], [2.049002, 0.002503, 10.330814], [2.063182, 2.064543, 8.255916], [0.001142, 4.144006, 0.005775], [0.001142, 6.188953, 2.072089], [2.063182, 4.125262, 2.067815], [2.067456, 6.188953, 0.005775], [0.001142, 4.122954, 4.126226], [0.001142, 6.188953, 6.192225], [2.062387, 4.127429, 6.192225], [2.062387, 6.188953, 4.1307], [0.001142, 4.122954, 8.258224], [0.001142, 6.188953, 10.312361], [2.063182, 4.125262, 10.316635], [2.062387, 6.188953, 8.25375], [0.001142, 8.2339, 0.005775], [0.001142, 10.327542, 2.053636], [2.063182, 8.252644, 2.067815], [2.049002, 10.327542, 0.005775], [0.001142, 8.254953, 4.126226], [0.001142, 10.309089, 6.192225], [2.062387, 8.250478, 6.192225], [2.063182, 10.313363, 4.128534], [0.001142, 8.254953, 8.258224], [0.001142, 10.327542, 10.330814], [2.063182, 8.252644, 10.316635], [2.063182, 10.313363, 8.255916], [4.142645, 0.002503, 0.005775], [4.123901, 2.064543, 2.067815], [6.187592, 0.002503, 2.072089], [6.187592, 2.068817, 0.005775], [4.121592, 0.002503, 4.126226], [4.126067, 2.063749, 6.192225], [6.187592, 0.002503, 6.192225], [6.187592, 2.063749, 4.1307], [4.121592, 0.002503, 8.258224], [4.123901, 2.064543, 10.316635], [6.187592, 0.002503, 10.312361], [6.187592, 2.063749, 8.25375], [4.121592, 4.122954, 0.005775], [4.126067, 6.188953, 2.067021], [6.187592, 4.127429, 2.067021], [6.187592, 6.188953, 0.005775], [4.126209, 4.12757, 4.130842], [4.12463, 6.188953, 6.192225], [6.187592, 4.125992, 6.192225], [6.187592, 6.188953, 4.129264], [4.126209, 4.12757, 8.253608], [4.126067, 6.188953, 10.317429], [6.187592, 4.127429, 10.317429], [6.187592, 6.188953, 8.255186], [4.121592, 8.254953, 0.005775], [4.123901, 10.313363, 2.067815], [6.187592, 8.250478, 2.067021], [6.187592, 10.309089, 0.005775], [4.126209, 8.250336, 4.130842], [4.126067, 10.314157, 6.192225], [6.187592, 8.251914, 6.192225], [6.187592, 10.314157, 4.1307], [4.126209, 8.250336, 8.253608], [4.123901, 10.313363, 10.316635], [6.187592, 8.250478, 10.317429], [6.187592, 10.314157, 8.25375], [8.232539, 0.002503, 0.005775], [8.251283, 2.064543, 2.067815], [10.326181, 0.002503, 2.053636], [10.326181, 2.050364, 0.005775], [8.253591, 0.002503, 4.126226], [8.249116, 2.063749, 6.192225], [10.307727, 0.002503, 6.192225], [10.312002, 2.064543, 4.128534], [8.253591, 0.002503, 8.258224], [8.251283, 2.064543, 10.316635], [10.326181, 0.002503, 10.330814], [10.312002, 2.064543, 8.255916], [8.253591, 4.122954, 0.005775], [8.249116, 6.188953, 2.067021], [10.312002, 4.125262, 2.067815], [10.307727, 6.188953, 0.005775], [8.248975, 4.12757, 4.130842], [8.250553, 6.188953, 6.192225], [10.312796, 4.127429, 6.192225], [10.312796, 6.188953, 4.1307], [8.248975, 4.12757, 8.253608], [8.249116, 6.188953, 10.317429], [10.312002, 4.125262, 10.316635], [10.312796, 6.188953, 8.25375], [8.253591, 8.254953, 0.005775], [8.251283, 10.313363, 2.067815], [10.312002, 8.252644, 2.067815], [10.326181, 10.327542, 0.005775], [8.248975, 8.250336, 4.130842], [8.249116, 10.314157, 6.192225], [10.312796, 8.250478, 6.192225], [10.312002, 10.313363, 4.128534], [8.248975, 8.250336, 8.253608], [8.251283, 10.313363, 10.316635], [10.312002, 8.252644, 10.316635], [10.312002, 10.313363, 8.255916]]}}, {"cell": "clean Σ9(221) tilt boundary", "k_mesh": [4, 4, 2], "energy_eV": -1263693.6479817806, "stress_GPa": [[1.8215, -0.0, -0.0], [-0.0, 0.8446, -0.0224], [-0.0, -0.0224, 0.1522]], "total_site_moment_bohr_magnetons": 0.0, "start_made_by": "relaxation in the learned potential PET-OMat", "start_angstrom": {"symbols": ["Au", "Au", "Au", "Au", "Au", "Au", "Au", "Au", "Au", "Au", "Au", "Au", "Au", "Au", "Au", "Au", "Au", "Au", "Au", "Au", "Au", "Au", "Au", "Au", "Au", "Au", "Au", "Au", "Au", "Au", "Au", "Au", "Au", "Au", "Au", "Au", "Au", "Au", "Au", "Au", "Au", "Au", "Au", "Au", "Au", "Au", "Au", "Au", "Au", "Au", "Au", "Au", "Au", "Au", "Au", "Au", "Au", "Au", "Au", "Au", "Au", "Au", "Au", "Au", "Au", "Au", "Au", "Au", "Au", "Au", "Au", "Au", "Au", "Au", "Au", "Au", "Au", "Au", "Au", "Au", "Au", "Au", "Au", "Au", "Au", "Au", "Au", "Au", "Au", "Au", "Au", "Au", "Au", "Au", "Au", "Au"], "cell": [[8.748961, -0.0, -0.0], [-0.0, 8.748961, -0.0], [-0.0, 0.874896, 22.723757]], "positions": [[0.733412, 8.960013, 17.651786], [2.191572, 2.654693, 18.190773], [0.733412, 5.008933, 18.8799], [2.191572, 7.443583, 19.701152], [0.733412, 1.157521, 20.371398], [2.191572, 3.588873, 20.951993], [0.733412, 5.997183, 21.730097], [2.191572, 8.419217, 22.417087], [0.733412, 1.274692, 0.333305], [2.191572, 3.696726, 1.020296], [0.733412, 6.105035, 1.798399], [2.191572, 8.536388, 2.378995], [0.733412, 2.250326, 3.049241], [2.191572, 4.684976, 3.870492], [0.733412, 7.039216, 4.559619], [2.191572, 0.733896, 5.098607], [2.191572, 6.579051, 16.989356], [0.733412, 2.227644, 15.759791], [2.191572, 4.598527, 15.063931], [0.733412, 7.06246, 14.569688], [2.191572, 0.665099, 13.858661], [0.733412, 3.07793, 13.030464], [2.191572, 5.591557, 12.386317], [0.733412, 8.031318, 11.790418], [2.191572, 1.662591, 10.959975], [0.733412, 4.102352, 10.364076], [2.191572, 6.615979, 9.719929], [0.733412, 9.02881, 8.891731], [2.191572, 2.631449, 8.180705], [0.733412, 5.095382, 7.686462], [2.191572, 7.466265, 6.990602], [0.733412, 3.114858, 5.761037], [3.649732, 8.960013, 17.651786], [5.107893, 2.654693, 18.190773], [3.649732, 5.008933, 18.8799], [5.107893, 7.443583, 19.701152], [3.649732, 1.157521, 20.371398], [5.107893, 3.588873, 20.951993], [3.649732, 5.997183, 21.730097], [5.107893, 8.419217, 22.417087], [3.649732, 1.274692, 0.333305], [5.107893, 3.696726, 1.020296], [3.649732, 6.105035, 1.798399], [5.107893, 8.536388, 2.378995], [3.649732, 2.250326, 3.049241], [5.107893, 4.684976, 3.870492], [3.649732, 7.039216, 4.559619], [5.107893, 0.733896, 5.098607], [5.107893, 6.579051, 16.989356], [3.649732, 2.227644, 15.759791], [5.107893, 4.598527, 15.063931], [3.649732, 7.06246, 14.569688], [5.107893, 0.665099, 13.858661], [3.649732, 3.07793, 13.030464], [5.107893, 5.591557, 12.386317], [3.649732, 8.031318, 11.790418], [5.107893, 1.662591, 10.959975], [3.649732, 4.102352, 10.364076], [5.107893, 6.615979, 9.719929], [3.649732, 9.02881, 8.891731], [5.107893, 2.631449, 8.180705], [3.649732, 5.095382, 7.686462], [5.107893, 7.466265, 6.990602], [3.649732, 3.114858, 5.761037], [6.566053, 8.960013, 17.651786], [8.024213, 2.654693, 18.190773], [6.566053, 5.008933, 18.8799], [8.024213, 7.443583, 19.701152], [6.566053, 1.157521, 20.371398], [8.024213, 3.588873, 20.951993], [6.566053, 5.997183, 21.730097], [8.024213, 8.419217, 22.417087], [6.566053, 1.274692, 0.333305], [8.024213, 3.696726, 1.020296], [6.566053, 6.105035, 1.798399], [8.024213, 8.536388, 2.378995], [6.566053, 2.250326, 3.049241], [8.024213, 4.684976, 3.870492], [6.566053, 7.039216, 4.559619], [8.024213, 0.733896, 5.098607], [8.024213, 6.579051, 16.989356], [6.566053, 2.227644, 15.759791], [8.024213, 4.598527, 15.063931], [6.566053, 7.06246, 14.569688], [8.024213, 0.665099, 13.858661], [6.566053, 3.07793, 13.030464], [8.024213, 5.591557, 12.386317], [6.566053, 8.031318, 11.790418], [8.024213, 1.662591, 10.959975], [6.566053, 4.102352, 10.364076], [8.024213, 6.615979, 9.719929], [6.566053, 9.02881, 8.891731], [8.024213, 2.631449, 8.180705], [6.566053, 5.095382, 7.686462], [8.024213, 7.466265, 6.990602], [6.566053, 3.114858, 5.761037]]}, "relaxed_by_dft_angstrom": {"symbols": ["Au", "Au", "Au", "Au", "Au", "Au", "Au", "Au", "Au", "Au", "Au", "Au", "Au", "Au", "Au", "Au", "Au", "Au", "Au", "Au", "Au", "Au", "Au", "Au", "Au", "Au", "Au", "Au", "Au", "Au", "Au", "Au", "Au", "Au", "Au", "Au", "Au", "Au", "Au", "Au", "Au", "Au", "Au", "Au", "Au", "Au", "Au", "Au", "Au", "Au", "Au", "Au", "Au", "Au", "Au", "Au", "Au", "Au", "Au", "Au", "Au", "Au", "Au", "Au", "Au", "Au", "Au", "Au", "Au", "Au", "Au", "Au", "Au", "Au", "Au", "Au", "Au", "Au", "Au", "Au", "Au", "Au", "Au", "Au", "Au", "Au", "Au", "Au", "Au", "Au", "Au", "Au", "Au", "Au", "Au", "Au"], "cell": [[8.748961, 0.0, 0.0], [0.0, 8.748961, 0.0], [0.0, 0.874896, 22.723757]], "positions": [[0.733412, 8.955521, 17.629233], [2.191572, 2.656861, 18.177018], [0.733412, 5.007063, 18.882518], [2.191572, 7.455437, 19.694462], [0.733412, 1.166417, 20.348328], [2.191572, 3.591299, 20.96301], [0.733412, 6.002419, 21.722182], [2.191572, 8.431066, 22.413244], [0.733412, 1.262843, 0.337149], [2.191572, 3.69149, 1.02821], [0.733412, 6.10261, 1.787383], [2.191572, 8.527492, 2.402065], [0.733412, 2.238472, 3.055931], [2.191572, 4.686846, 3.867875], [0.733412, 7.037048, 4.573375], [2.191572, 0.738388, 5.12116], [2.191572, 6.568374, 16.993431], [0.733412, 2.22723, 15.748321], [2.191572, 4.59751, 15.075037], [0.733412, 7.068918, 14.577137], [2.191572, 0.666951, 13.856788], [0.733412, 3.088457, 13.025806], [2.191572, 5.590352, 12.39871], [0.733412, 8.030089, 11.785881], [2.191572, 1.66382, 10.964511], [0.733412, 4.103557, 10.351683], [2.191572, 6.605452, 9.724587], [0.733412, 9.026958, 8.893605], [2.191572, 2.624991, 8.173255], [0.733412, 5.096399, 7.675355], [2.191572, 7.466679, 7.002071], [0.733412, 3.125535, 5.756962], [3.649732, 8.955521, 17.629233], [5.107893, 2.656861, 18.177018], [3.649732, 5.007063, 18.882518], [5.107893, 7.455437, 19.694462], [3.649732, 1.166417, 20.348328], [5.107893, 3.591299, 20.96301], [3.649732, 6.002419, 21.722182], [5.107893, 8.431066, 22.413244], [3.649732, 1.262843, 0.337149], [5.107893, 3.69149, 1.02821], [3.649732, 6.10261, 1.787383], [5.107893, 8.527492, 2.402065], [3.649732, 2.238472, 3.055931], [5.107893, 4.686846, 3.867875], [3.649732, 7.037048, 4.573375], [5.107893, 0.738388, 5.12116], [5.107893, 6.568374, 16.993431], [3.649732, 2.22723, 15.748321], [5.107893, 4.59751, 15.075037], [3.649732, 7.068918, 14.577137], [5.107893, 0.666951, 13.856788], [3.649732, 3.088457, 13.025806], [5.107893, 5.590352, 12.39871], [3.649732, 8.030089, 11.785881], [5.107893, 1.66382, 10.964511], [3.649732, 4.103557, 10.351683], [5.107893, 6.605452, 9.724587], [3.649732, 9.026958, 8.893605], [5.107893, 2.624991, 8.173255], [3.649732, 5.096399, 7.675355], [5.107893, 7.466679, 7.002071], [3.649732, 3.125535, 5.756962], [6.566053, 8.955521, 17.629233], [8.024213, 2.656861, 18.177018], [6.566053, 5.007063, 18.882518], [8.024213, 7.455437, 19.694462], [6.566053, 1.166417, 20.348328], [8.024213, 3.591299, 20.96301], [6.566053, 6.002419, 21.722182], [8.024213, 8.431066, 22.413244], [6.566053, 1.262843, 0.337149], [8.024213, 3.69149, 1.02821], [6.566053, 6.10261, 1.787383], [8.024213, 8.527492, 2.402065], [6.566053, 2.238472, 3.055931], [8.024213, 4.686846, 3.867875], [6.566053, 7.037048, 4.573375], [8.024213, 0.738388, 5.12116], [8.024213, 6.568374, 16.993431], [6.566053, 2.22723, 15.748321], [8.024213, 4.59751, 15.075037], [6.566053, 7.068918, 14.577137], [8.024213, 0.666951, 13.856788], [6.566053, 3.088457, 13.025806], [8.024213, 5.590352, 12.39871], [6.566053, 8.030089, 11.785881], [8.024213, 1.66382, 10.964511], [6.566053, 4.103557, 10.351683], [8.024213, 6.605452, 9.724587], [6.566053, 9.026958, 8.893605], [8.024213, 2.624991, 8.173255], [6.566053, 5.096399, 7.675355], [8.024213, 7.466679, 7.002071], [6.566053, 3.125535, 5.756962]]}}, {"cell": "Σ9(221) tilt boundary with one Mo", "site": "in place of one Au, 0.0 Å from site 10, with like sites only 2.92 Å apart, 12 neighbours at 2.85–2.95 Å and the next at 4.09, +2.5 µB", "energy_from_the_grain_eV": 0.058, "dft_version": "0.2.0", "k_mesh": [4, 4, 2], "energy_eV": -1255496.3768522535, "stress_GPa": [[1.7381, -0.0, -0.0], [-0.0, 0.8388, -0.0121], [-0.0, -0.0121, 0.1259]], "total_site_moment_bohr_magnetons": 2.94, "start_made_by": "relaxation in the learned potential PET-OMat", "start_angstrom": {"symbols": ["Au", "Au", "Au", "Au", "Au", "Au", "Au", "Au", "Au", "Au", "Au", "Au", "Au", "Au", "Au", "Au", "Au", "Au", "Au", "Au", "Au", "Au", "Au", "Au", "Au", "Au", "Au", "Au", "Au", "Au", "Au", "Au", "Au", "Au", "Au", "Au", "Au", "Au", "Au", "Au", "Au", "Au", "Au", "Au", "Au", "Au", "Au", "Au", "Au", "Au", "Au", "Au", "Au", "Au", "Au", "Au", "Au", "Au", "Au", "Au", "Au", "Au", "Au", "Au", "Au", "Au", "Au", "Au", "Au", "Au", "Au", "Au", "Au", "Au", "Au", "Au", "Au", "Au", "Au", "Au", "Au", "Au", "Au", "Au", "Au", "Au", "Mo", "Au", "Au", "Au", "Au", "Au", "Au", "Au", "Au", "Au"], "cell": [[8.748961, 0.0, 0.0], [0.0, 8.748961, 0.0], [0.0, 0.874896, 22.723757]], "positions": [[0.733835, 8.9677, 17.652209], [2.193398, 2.678712, 18.160908], [0.735461, 5.026721, 18.866209], [2.191412, 7.465357, 19.705821], [0.732424, 1.18727, 20.353543], [2.189772, 3.608438, 20.953387], [0.733345, 6.013384, 21.725038], [2.192442, 8.444478, 22.419318], [0.73296, 1.279893, 0.339108], [2.192075, 3.704302, 1.029431], [0.735068, 6.112263, 1.792714], [2.19381, 8.543192, 2.400488], [0.734743, 2.255053, 3.062889], [2.192795, 4.696172, 3.882918], [0.732781, 7.049846, 4.573689], [2.191988, 0.749198, 5.117883], [2.191333, 6.602746, 16.986467], [0.739076, 2.191531, 15.737432], [2.220336, 4.571388, 15.133302], [0.720314, 7.008582, 14.532849], [2.179276, 0.653934, 13.825828], [0.718169, 3.123748, 13.037328], [2.167224, 5.571794, 12.414475], [0.716233, 7.972035, 11.788488], [2.183769, 1.654238, 10.988933], [0.70706, 4.119508, 10.384667], [2.211929, 6.615152, 9.711174], [0.735275, 9.019962, 8.899518], [2.185349, 2.644557, 8.210917], [0.734596, 5.104393, 7.681988], [2.192344, 7.479553, 6.998814], [0.736115, 3.130512, 5.773102], [3.650677, 8.9674, 17.654319], [5.107955, 2.678712, 18.160908], [3.650677, 5.025272, 18.878039], [5.109941, 7.465357, 19.705821], [3.650677, 1.184499, 20.352574], [5.111581, 3.608438, 20.953387], [3.650677, 6.013318, 21.725934], [5.108911, 8.444478, 22.419318], [3.650677, 1.282734, 0.332324], [5.109278, 3.704302, 1.029431], [3.650677, 6.110329, 1.794723], [5.107543, 8.543192, 2.400488], [3.650677, 2.255732, 3.058849], [5.108558, 4.696172, 3.882918], [3.650677, 7.049081, 4.572769], [5.109365, 0.749198, 5.117883], [5.11002, 6.602746, 16.986467], [3.650677, 2.176674, 15.730332], [5.081017, 4.571388, 15.133302], [3.650677, 7.060788, 14.576529], [5.122077, 0.653934, 13.825828], [3.650677, 3.090242, 13.033017], [5.134129, 5.571794, 12.414475], [3.650677, 8.005664, 11.791243], [5.117584, 1.654238, 10.988933], [3.650677, 4.11002, 10.36846], [5.089424, 6.615152, 9.711174], [3.650677, 9.048373, 8.90108], [5.116004, 2.644557, 8.210917], [3.650677, 5.100896, 7.67896], [5.109009, 7.479553, 6.998814], [3.650677, 3.121706, 5.775501], [6.567518, 8.9677, 17.652209], [8.025157, 2.68652, 18.152046], [6.565892, 5.026721, 18.866209], [8.025157, 7.465504, 19.700238], [6.568929, 1.18727, 20.353543], [8.025157, 3.611139, 20.951674], [6.568008, 6.013384, 21.725038], [8.025157, 8.443505, 22.418043], [6.568393, 1.279893, 0.339108], [8.025157, 3.703315, 1.032428], [6.566285, 6.112263, 1.792714], [8.025157, 8.541653, 2.405241], [6.56661, 2.255053, 3.062889], [8.025157, 4.696946, 3.879345], [6.568572, 7.049846, 4.573689], [8.025157, 0.749571, 5.126447], [8.025157, 6.598911, 16.982195], [6.562277, 2.191531, 15.737432], [8.025157, 4.578898, 15.10091], [6.581039, 7.008582, 14.532849], [8.025157, 0.670151, 13.848815], [6.583184, 3.123748, 13.037328], [8.025157, 5.562568, 12.446039], [6.585121, 7.972035, 11.788488], [8.025157, 1.62075, 10.971327], [6.594293, 4.119508, 10.384667], [8.025157, 6.565102, 9.766061], [6.566078, 9.019962, 8.899518], [8.025157, 2.622722, 8.186898], [6.566758, 5.104393, 7.681988], [8.025157, 7.470478, 7.013594], [6.565239, 3.130512, 5.773102]]}, "relaxed_by_dft_angstrom": {"symbols": ["Au", "Au", "Au", "Au", "Au", "Au", "Au", "Au", "Au", "Au", "Au", "Au", "Au", "Au", "Au", "Au", "Au", "Au", "Au", "Au", "Au", "Au", "Au", "Au", "Au", "Au", "Au", "Au", "Au", "Au", "Au", "Au", "Au", "Au", "Au", "Au", "Au", "Au", "Au", "Au", "Au", "Au", "Au", "Au", "Au", "Au", "Au", "Au", "Au", "Au", "Au", "Au", "Au", "Au", "Au", "Au", "Au", "Au", "Au", "Au", "Au", "Au", "Au", "Au", "Au", "Au", "Au", "Au", "Au", "Au", "Au", "Au", "Au", "Au", "Au", "Au", "Au", "Au", "Au", "Au", "Au", "Au", "Au", "Au", "Au", "Au", "Mo", "Au", "Au", "Au", "Au", "Au", "Au", "Au", "Au", "Au"], "cell": [[8.748961, 0.0, 0.0], [0.0, 8.748961, 0.0], [0.0, 0.874896, 22.723757]], "positions": [[0.733534, 8.967495, 17.653894], [2.193209, 2.679457, 18.170232], [0.735131, 5.024416, 18.879452], [2.190172, 7.46866, 19.706237], [0.732396, 1.184599, 20.360975], [2.189415, 3.607755, 20.961183], [0.733706, 6.012969, 21.729688], [2.192775, 8.445536, 22.418409], [0.733029, 1.28258, 0.342871], [2.193472, 3.706589, 1.029566], [0.736187, 6.115449, 1.792549], [2.194444, 8.542664, 2.399665], [0.73691, 2.25338, 3.062231], [2.192902, 4.694363, 3.872525], [0.733609, 7.049337, 4.56883], [2.192522, 0.744791, 5.123701], [2.195105, 6.589563, 16.995715], [0.739447, 2.196673, 15.745161], [2.210412, 4.577539, 15.111784], [0.725261, 7.031117, 14.558824], [2.189681, 0.649671, 13.843283], [0.727257, 3.100001, 13.040764], [2.184543, 5.57836, 12.410568], [0.72577, 7.99899, 11.7907], [2.189517, 1.662789, 10.966747], [0.716499, 4.112384, 10.379457], [2.201575, 6.611117, 9.719525], [0.730588, 9.022929, 8.891236], [2.191151, 2.628367, 8.183796], [0.734401, 5.097187, 7.688984], [2.192765, 7.467624, 6.998157], [0.734294, 3.134824, 5.762917], [3.650677, 8.967241, 17.65214], [5.108144, 2.679457, 18.170232], [3.650677, 5.02524, 18.891187], [5.111181, 7.46866, 19.706237], [3.650677, 1.18558, 20.352056], [5.111938, 3.607755, 20.961183], [3.650677, 6.016592, 21.726215], [5.108578, 8.445536, 22.418409], [3.650677, 1.282274, 0.331916], [5.107881, 3.706589, 1.029566], [3.650677, 6.11378, 1.79144], [5.106909, 8.542664, 2.399665], [3.650677, 2.247825, 3.053842], [5.108451, 4.694363, 3.872525], [3.650677, 7.043888, 4.571873], [5.108832, 0.744791, 5.123701], [5.106248, 6.589563, 16.995715], [3.650677, 2.195612, 15.743433], [5.090941, 4.577539, 15.111784], [3.650677, 7.053458, 14.580641], [5.111672, 0.649671, 13.843283], [3.650677, 3.076443, 13.028377], [5.11681, 5.57836, 12.410568], [3.650677, 8.022877, 11.786063], [5.111837, 1.662789, 10.966747], [3.650677, 4.10876, 10.357303], [5.099778, 6.611117, 9.719525], [3.650677, 9.03411, 8.892043], [5.110202, 2.628367, 8.183796], [3.650677, 5.094468, 7.678791], [5.108588, 7.467624, 6.998157], [3.650677, 3.124544, 5.759236], [6.567819, 8.967495, 17.653894], [8.025157, 2.681103, 18.163415], [6.566222, 5.024416, 18.879452], [8.025157, 7.464016, 19.703653], [6.568958, 1.184599, 20.360975], [8.025157, 3.607381, 20.959639], [6.567647, 6.012969, 21.729688], [8.025157, 8.439111, 22.417973], [6.568324, 1.28258, 0.342871], [8.025157, 3.706321, 1.035688], [6.565166, 6.115449, 1.792549], [8.025157, 8.542967, 2.39743], [6.564443, 2.25338, 3.062231], [8.025157, 4.698065, 3.87203], [6.567744, 7.049337, 4.56883], [8.025157, 0.747382, 5.117681], [8.025157, 6.592894, 16.994346], [6.561906, 2.196673, 15.745161], [8.025157, 4.580382, 15.1138], [6.576092, 7.031117, 14.558824], [8.025157, 0.661204, 13.856962], [6.574096, 3.100001, 13.040764], [8.025157, 5.573003, 12.446978], [6.575583, 7.99899, 11.7907], [8.025157, 1.640679, 10.96672], [6.584854, 4.112384, 10.379457], [8.025157, 6.584588, 9.751089], [6.570765, 9.022929, 8.891236], [8.025157, 2.626219, 8.175699], [6.566952, 5.097187, 7.688984], [8.025157, 7.46533, 6.998713], [6.567059, 3.134824, 5.762917]]}}, {"cell": "Σ9(221) tilt boundary with one Mo", "site": "in place of one Au, 0.0 Å from site 8, with like sites only 2.91 Å apart, 12 neighbours at 2.88–3.00 Å and the next at 4.03, +2.4 µB", "energy_from_the_grain_eV": 0.06, "dft_version": "0.2.0", "k_mesh": [4, 4, 2], "energy_eV": -1255496.3741938898, "stress_GPa": [[1.7325, -0.0, -0.0], [-0.0, 0.7924, -0.0117], [-0.0, -0.0117, 0.1794]], "total_site_moment_bohr_magnetons": 2.9, "start_made_by": "relaxation in the learned potential PET-OMat", "start_angstrom": {"symbols": ["Au", "Au", "Au", "Au", "Au", "Au", "Au", "Au", "Au", "Au", "Au", "Au", "Au", "Au", "Au", "Au", "Au", "Au", "Au", "Au", "Au", "Au", "Au", "Au", "Au", "Au", "Au", "Au", "Au", "Au", "Au", "Au", "Au", "Au", "Au", "Au", "Au", "Au", "Au", "Au", "Au", "Au", "Au", "Au", "Au", "Au", "Au", "Au", "Au", "Au", "Au", "Au", "Au", "Au", "Au", "Au", "Au", "Au", "Au", "Au", "Au", "Au", "Au", "Au", "Au", "Au", "Au", "Au", "Au", "Au", "Au", "Au", "Au", "Au", "Au", "Au", "Au", "Au", "Au", "Au", "Au", "Au", "Au", "Au", "Au", "Au", "Au", "Mo", "Au", "Au", "Au", "Au", "Au", "Au", "Au", "Au"], "cell": [[8.748961, 0.0, 0.0], [0.0, 8.748961, 0.0], [0.0, 0.874896, 22.723757]], "positions": [[0.735797, 8.969753, 17.633549], [2.192516, 2.673387, 18.179436], [0.732445, 5.019242, 18.88162], [2.192516, 7.461202, 19.698968], [0.73424, 1.17065, 20.353565], [2.192516, 3.594735, 20.971107], [0.734651, 6.003139, 21.727955], [2.192516, 8.42994, 22.419997], [0.732424, 1.260528, 0.342387], [2.192516, 3.687566, 1.037021], [0.733902, 6.096453, 1.795194], [2.192516, 8.526182, 2.406992], [0.733107, 2.235172, 3.064674], [2.192516, 4.684202, 3.881773], [0.731169, 7.034181, 4.575018], [2.192516, 0.73314, 5.124654], [2.192516, 6.576996, 17.001868], [0.729517, 2.225359, 15.739484], [2.192516, 4.606982, 15.081201], [0.746789, 7.093895, 14.604457], [2.192516, 0.680764, 13.837687], [0.732159, 3.113759, 13.033654], [2.192516, 5.610493, 12.407281], [0.70583, 8.025821, 11.784224], [2.192516, 1.658561, 10.974856], [0.725799, 4.098478, 10.368295], [2.192516, 6.613138, 9.730905], [0.751722, 9.040505, 8.867194], [2.192516, 2.644852, 8.191187], [0.73104, 5.098805, 7.693334], [2.192516, 7.450781, 6.996792], [0.73606, 3.122224, 5.770483], [3.649235, 8.969753, 17.633549], [5.106465, 2.671236, 18.171067], [3.652587, 5.019242, 18.88162], [5.108635, 7.463429, 19.700275], [3.650792, 1.17065, 20.353565], [5.108464, 3.596323, 20.959456], [3.650381, 6.003139, 21.727955], [5.108719, 8.429645, 22.424894], [3.652608, 1.260528, 0.342387], [5.109647, 3.687028, 1.030859], [3.651131, 6.096453, 1.795194], [5.109525, 8.525045, 2.414764], [3.651926, 2.235172, 3.064674], [5.109812, 4.677749, 3.877557], [3.653864, 7.034181, 4.575018], [5.109031, 0.736219, 5.137447], [5.126604, 6.597745, 16.986585], [3.655516, 2.225359, 15.739484], [5.102296, 4.617728, 15.091797], [3.638244, 7.093895, 14.604457], [5.133531, 0.677237, 13.804742], [3.652874, 3.113759, 13.033654], [5.127353, 5.628426, 12.392532], [3.679202, 8.025821, 11.784224], [5.114725, 1.626868, 11.006224], [3.659234, 4.098478, 10.368295], [5.119226, 6.614486, 9.741988], [3.633311, 9.040505, 8.867194], [5.111553, 2.61751, 8.192024], [3.653993, 5.098805, 7.693334], [5.112763, 7.464356, 7.012422], [3.648973, 3.122224, 5.770483], [6.566997, 8.980887, 17.642739], [8.027529, 2.671236, 18.171067], [6.566997, 5.018892, 18.87847], [8.025359, 7.463429, 19.700275], [6.566997, 1.172123, 20.359909], [8.02553, 3.596323, 20.959456], [6.566997, 6.004105, 21.725279], [8.025275, 8.429645, 22.424894], [6.566997, 1.262468, 0.344124], [8.024347, 3.687028, 1.030859], [6.566997, 6.096632, 1.796636], [8.024469, 8.525045, 2.414764], [6.566997, 2.234238, 3.066081], [8.024182, 4.677749, 3.877557], [6.566997, 7.031229, 4.581101], [8.024962, 0.736219, 5.137447], [8.007389, 6.597745, 16.986585], [6.566997, 2.233339, 15.740224], [8.031698, 4.617728, 15.091797], [6.566997, 7.085602, 14.492905], [8.000462, 0.677237, 13.804742], [6.566997, 3.158336, 13.044965], [8.006641, 5.628426, 12.392532], [6.566997, 8.031781, 11.753136], [8.019268, 1.626868, 11.006224], [6.566997, 4.049076, 10.34316], [8.014768, 6.614486, 9.741988], [6.566997, 9.001065, 8.95747], [8.022441, 2.61751, 8.192024], [6.566997, 5.09465, 7.686364], [8.02123, 7.464356, 7.012422], [6.566997, 3.116353, 5.7739]]}, "relaxed_by_dft_angstrom": {"symbols": ["Au", "Au", "Au", "Au", "Au", "Au", "Au", "Au", "Au", "Au", "Au", "Au", "Au", "Au", "Au", "Au", "Au", "Au", "Au", "Au", "Au", "Au", "Au", "Au", "Au", "Au", "Au", "Au", "Au", "Au", "Au", "Au", "Au", "Au", "Au", "Au", "Au", "Au", "Au", "Au", "Au", "Au", "Au", "Au", "Au", "Au", "Au", "Au", "Au", "Au", "Au", "Au", "Au", "Au", "Au", "Au", "Au", "Au", "Au", "Au", "Au", "Au", "Au", "Au", "Au", "Au", "Au", "Au", "Au", "Au", "Au", "Au", "Au", "Au", "Au", "Au", "Au", "Au", "Au", "Au", "Au", "Au", "Au", "Au", "Au", "Au", "Au", "Mo", "Au", "Au", "Au", "Au", "Au", "Au", "Au", "Au"], "cell": [[8.748961, 0.0, 0.0], [0.0, 8.748961, 0.0], [0.0, 0.874896, 22.723757]], "positions": [[0.73402, 8.967079, 17.629208], [2.192516, 2.665066, 18.200549], [0.733774, 5.018971, 18.887935], [2.192516, 7.466169, 19.698881], [0.735043, 1.168302, 20.357762], [2.192516, 3.598267, 20.97492], [0.73491, 6.006437, 21.728131], [2.192516, 8.428541, 22.424145], [0.733528, 1.267236, 0.340497], [2.192516, 3.693857, 1.034388], [0.732804, 6.099326, 1.796723], [2.192516, 8.526267, 2.400727], [0.732886, 2.235486, 3.058395], [2.192516, 4.678021, 3.875776], [0.731745, 7.026293, 4.575141], [2.192516, 0.723343, 5.113581], [2.192516, 6.569767, 17.004804], [0.734705, 2.249461, 15.759319], [2.192516, 4.614281, 15.067147], [0.742446, 7.087554, 14.601058], [2.192516, 0.677709, 13.866391], [0.733808, 3.099115, 13.032639], [2.192516, 5.600461, 12.394885], [0.723899, 8.033677, 11.795208], [2.192516, 1.665978, 10.969375], [0.733217, 4.105987, 10.35859], [2.192516, 6.619574, 9.722477], [0.745286, 9.040033, 8.875128], [2.192516, 2.639281, 8.179832], [0.732917, 5.092542, 7.680655], [2.192516, 7.455195, 6.99787], [0.73585, 3.109708, 5.761923], [3.651013, 8.967079, 17.629208], [5.108187, 2.667764, 18.183859], [3.651258, 5.018971, 18.887935], [5.108193, 7.463241, 19.702172], [3.64999, 1.168302, 20.357762], [5.10725, 3.595823, 20.962488], [3.650123, 6.006437, 21.728131], [5.108474, 8.430984, 22.421853], [3.651504, 1.267236, 0.340497], [5.109361, 3.692959, 1.029002], [3.652228, 6.099326, 1.796723], [5.109478, 8.528151, 2.405884], [3.652147, 2.235486, 3.058395], [5.109989, 4.67691, 3.873968], [3.653287, 7.026293, 4.575141], [5.110304, 0.730909, 5.129077], [5.121025, 6.586855, 16.996049], [3.650327, 2.249461, 15.759319], [5.10924, 4.615915, 15.078545], [3.642587, 7.087554, 14.601058], [5.121443, 0.675515, 13.844866], [3.651224, 3.099115, 13.032639], [5.120026, 5.616262, 12.391834], [3.661134, 8.033677, 11.795208], [5.105573, 1.646938, 10.986276], [3.651816, 4.105987, 10.35859], [5.10891, 6.617884, 9.735088], [3.639747, 9.040033, 8.875128], [5.114109, 2.623177, 8.182771], [3.652116, 5.092542, 7.680655], [5.110864, 7.461454, 7.007481], [3.649182, 3.109708, 5.761923], [6.566997, 8.973795, 17.641876], [8.025806, 2.667764, 18.183859], [6.566997, 5.017954, 18.890843], [8.0258, 7.463241, 19.702172], [6.566997, 1.171448, 20.362435], [8.026744, 3.595823, 20.962488], [6.566997, 6.004934, 21.727748], [8.025519, 8.430984, 22.421853], [6.566997, 1.268754, 0.341755], [8.024632, 3.692959, 1.029002], [6.566997, 6.101869, 1.79508], [8.024516, 8.528151, 2.405884], [6.566997, 2.236918, 3.060712], [8.024005, 4.67691, 3.873968], [6.566997, 7.030049, 4.576025], [8.023689, 0.730909, 5.129077], [8.012969, 6.586855, 16.996049], [6.566997, 2.238769, 15.754939], [8.024753, 4.615915, 15.078545], [6.566997, 7.07654, 14.531823], [8.012551, 0.675515, 13.844866], [6.566997, 3.121975, 13.034858], [8.013968, 5.616262, 12.391834], [6.566997, 8.042788, 11.77384], [8.02842, 1.646938, 10.986276], [6.566997, 4.074383, 10.346642], [8.025083, 6.617884, 9.735088], [6.566997, 9.010602, 8.932814], [8.019885, 2.623177, 8.182771], [6.566997, 5.097623, 7.684319], [8.02313, 7.461454, 7.007481], [6.566997, 3.115614, 5.767124]]}}, {"cell": "Σ9(221) tilt boundary with one Mo", "site": "in place of one Au, 0.0 Å from site 4, with like sites only 2.92 Å apart, 11 neighbours at 2.85–2.95 Å and the next at 3.61, +2.5 µB", "energy_from_the_grain_eV": 0.124, "dft_version": "0.2.0", "k_mesh": [4, 4, 2], "energy_eV": -1255496.310476814, "stress_GPa": [[1.794, -0.0, -0.0], [-0.0, 0.8041, 0.0077], [-0.0, 0.0077, 0.1208]], "total_site_moment_bohr_magnetons": 2.91, "start_made_by": "relaxation in the learned potential PET-OMat", "start_angstrom": {"symbols": ["Au", "Au", "Au", "Au", "Au", "Au", "Au", "Au", "Au", "Au", "Au", "Au", "Au", "Au", "Au", "Au", "Au", "Au", "Au", "Au", "Au", "Au", "Au", "Au", "Au", "Au", "Au", "Au", "Mo", "Au", "Au", "Au", "Au", "Au", "Au", "Au", "Au", "Au", "Au", "Au", "Au", "Au", "Au", "Au", "Au", "Au", "Au", "Au", "Au", "Au", "Au", "Au", "Au", "Au", "Au", "Au", "Au", "Au", "Au", "Au", "Au", "Au", "Au", "Au", "Au", "Au", "Au", "Au", "Au", "Au", "Au", "Au", "Au", "Au", "Au", "Au", "Au", "Au", "Au", "Au", "Au", "Au", "Au", "Au", "Au", "Au", "Au", "Au", "Au", "Au", "Au", "Au", "Au", "Au", "Au", "Au"], "cell": [[8.748961, 0.0, 0.0], [0.0, 8.748961, 0.0], [0.0, 0.874896, 22.723757]], "positions": [[0.734802, 8.960211, 17.632679], [2.192516, 2.660498, 18.179358], [0.734942, 5.009782, 18.888317], [2.192516, 7.457332, 19.702219], [0.735985, 1.167239, 20.353114], [2.192516, 3.592127, 20.969664], [0.736156, 6.002921, 21.732198], [2.192516, 8.431215, 22.429283], [0.735326, 1.263425, 0.344891], [2.192516, 3.685393, 1.039714], [0.733918, 6.093517, 1.799822], [2.192516, 8.536188, 2.419534], [0.731815, 2.245915, 3.076409], [2.192516, 4.673281, 3.887471], [0.728016, 7.035083, 4.564209], [2.192516, 0.729734, 5.146883], [2.192516, 6.571513, 16.999237], [0.735708, 2.229652, 15.748714], [2.192516, 4.605594, 15.077189], [0.734017, 7.076438, 14.585208], [2.192516, 0.67895, 13.841221], [0.731442, 3.099723, 13.030381], [2.192516, 5.598813, 12.397055], [0.728987, 8.026373, 11.789163], [2.192516, 1.652889, 10.963286], [0.755015, 4.087264, 10.339852], [2.192516, 6.677819, 9.732299], [0.763017, 9.099571, 8.810338], [2.192516, 2.709292, 8.264329], [0.746832, 5.111529, 7.697449], [2.192516, 7.430847, 6.979408], [0.771043, 3.093948, 5.829395], [3.650231, 8.960211, 17.632679], [5.109169, 2.661094, 18.178015], [3.650091, 5.009782, 18.888317], [5.107497, 7.456768, 19.700838], [3.649048, 1.167239, 20.353114], [5.108361, 3.592291, 20.964934], [3.648877, 6.002921, 21.732198], [5.106124, 8.431067, 22.419277], [3.649707, 1.263425, 0.344891], [5.108526, 3.689909, 1.033015], [3.651115, 6.093517, 1.799822], [5.108039, 8.527009, 2.401409], [3.653218, 2.245915, 3.076409], [5.10261, 4.668746, 3.896874], [3.657016, 7.035083, 4.564209], [5.113441, 0.746266, 5.108957], [5.109354, 6.574111, 16.997344], [3.649325, 2.229652, 15.748714], [5.111901, 4.603818, 15.078797], [3.651016, 7.076438, 14.585208], [5.107347, 0.667457, 13.853907], [3.653591, 3.099723, 13.030381], [5.10076, 5.575026, 12.379114], [3.656045, 8.026373, 11.789163], [5.11658, 1.642058, 10.98064], [3.630018, 4.087264, 10.339852], [5.101727, 6.634572, 9.715853], [3.622016, 9.099571, 8.810338], [5.081571, 2.659642, 8.198579], [3.638201, 5.111529, 7.697449], [5.114993, 7.481472, 6.996792], [3.61399, 3.093948, 5.829395], [6.566997, 8.959674, 17.638621], [8.024824, 2.661094, 18.178015], [6.566997, 5.011127, 18.884854], [8.026497, 7.456768, 19.700838], [6.566997, 1.167487, 20.35614], [8.025633, 3.592291, 20.964934], [6.566997, 6.004247, 21.727617], [8.027869, 8.431067, 22.419277], [6.566997, 1.264837, 0.342009], [8.025468, 3.689909, 1.033015], [6.566997, 6.094768, 1.792942], [8.025954, 8.527009, 2.401409], [6.566997, 2.247588, 3.062744], [8.031384, 4.668746, 3.896874], [6.566997, 7.029581, 4.567411], [8.020553, 0.746266, 5.108957], [8.024639, 6.574111, 16.997344], [6.566997, 2.222081, 15.748375], [8.022093, 4.603818, 15.078797], [6.566997, 7.068247, 14.571967], [8.026647, 0.667457, 13.853907], [6.566997, 3.092216, 13.030439], [8.033234, 5.575026, 12.379114], [6.566997, 8.01246, 11.783852], [8.017414, 1.642058, 10.98064], [6.566997, 4.094382, 10.350598], [8.032267, 6.634572, 9.715853], [6.566997, 9.055345, 8.880075], [8.052423, 2.659642, 8.198579], [6.566997, 5.115482, 7.685587], [8.019001, 7.481472, 6.996792], [6.566997, 3.122882, 5.783267]]}, "relaxed_by_dft_angstrom": {"symbols": ["Au", "Au", "Au", "Au", "Au", "Au", "Au", "Au", "Au", "Au", "Au", "Au", "Au", "Au", "Au", "Au", "Au", "Au", "Au", "Au", "Au", "Au", "Au", "Au", "Au", "Au", "Au", "Au", "Mo", "Au", "Au", "Au", "Au", "Au", "Au", "Au", "Au", "Au", "Au", "Au", "Au", "Au", "Au", "Au", "Au", "Au", "Au", "Au", "Au", "Au", "Au", "Au", "Au", "Au", "Au", "Au", "Au", "Au", "Au", "Au", "Au", "Au", "Au", "Au", "Au", "Au", "Au", "Au", "Au", "Au", "Au", "Au", "Au", "Au", "Au", "Au", "Au", "Au", "Au", "Au", "Au", "Au", "Au", "Au", "Au", "Au", "Au", "Au", "Au", "Au", "Au", "Au", "Au", "Au", "Au", "Au"], "cell": [[8.748961, 0.0, 0.0], [0.0, 8.748961, 0.0], [0.0, 0.874896, 22.723757]], "positions": [[0.734249, 8.958508, 17.636805], [2.192516, 2.658578, 18.182143], [0.735722, 5.007241, 18.887709], [2.192516, 7.454032, 19.700831], [0.736775, 1.162349, 20.357851], [2.192516, 3.588258, 20.968386], [0.734579, 5.999946, 21.726407], [2.192516, 8.424628, 22.426391], [0.736618, 1.262323, 0.343204], [2.192516, 3.693098, 1.028808], [0.73161, 6.106873, 1.793805], [2.192516, 8.531569, 2.420393], [0.733121, 2.245233, 3.059191], [2.192516, 4.687937, 3.858013], [0.734739, 7.037254, 4.579053], [2.192516, 0.743548, 5.148619], [2.192516, 6.5713, 16.999341], [0.735633, 2.23121, 15.755908], [2.192516, 4.60709, 15.078918], [0.731902, 7.081167, 14.590546], [2.192516, 0.675665, 13.857371], [0.729518, 3.099473, 13.036742], [2.192516, 5.589685, 12.40547], [0.733746, 8.027313, 11.794766], [2.192516, 1.662595, 10.981647], [0.742765, 4.088553, 10.346787], [2.192516, 6.627373, 9.737624], [0.744279, 9.055008, 8.884953], [2.192516, 2.665961, 8.209864], [0.739392, 5.100027, 7.683106], [2.192516, 7.460399, 7.008579], [0.749908, 3.120334, 5.773627], [3.650784, 8.958508, 17.636805], [5.108638, 2.657985, 18.18451], [3.649311, 5.007241, 18.887709], [5.108977, 7.455635, 19.700728], [3.648257, 1.162349, 20.357851], [5.105797, 3.589238, 20.966236], [3.650454, 5.999946, 21.726407], [5.10677, 8.429944, 22.416072], [3.648414, 1.262323, 0.343204], [5.108897, 3.69697, 1.027486], [3.653423, 6.106873, 1.793805], [5.108453, 8.533373, 2.398628], [3.651912, 2.245233, 3.059191], [5.109025, 4.685815, 3.868092], [3.650294, 7.037254, 4.579053], [5.110724, 0.740027, 5.110476], [5.109451, 6.570434, 17.00307], [3.6494, 2.23121, 15.755908], [5.110629, 4.607671, 15.07808], [3.65313, 7.081167, 14.590546], [5.108843, 0.676944, 13.858457], [3.655515, 3.099473, 13.036742], [5.104794, 5.594139, 12.397618], [3.651287, 8.027313, 11.794766], [5.115696, 1.661042, 10.974598], [3.642267, 4.088553, 10.346787], [5.108941, 6.612516, 9.727676], [3.640753, 9.055008, 8.884953], [5.095428, 2.631538, 8.170382], [3.64564, 5.100027, 7.683106], [5.11243, 7.480704, 7.00409], [3.635125, 3.120334, 5.773627], [6.566997, 8.959556, 17.635058], [8.025355, 2.657985, 18.18451], [6.566997, 5.007162, 18.89278], [8.025017, 7.455635, 19.700728], [6.566997, 1.166438, 20.355962], [8.028197, 3.589238, 20.966236], [6.566997, 6.001879, 21.723759], [8.027224, 8.429944, 22.416072], [6.566997, 1.269454, 0.337451], [8.025097, 3.69697, 1.027486], [6.566997, 6.110675, 1.785621], [8.025541, 8.533373, 2.398628], [6.566997, 2.245529, 3.054215], [8.024969, 4.685815, 3.868092], [6.566997, 7.035835, 4.573702], [8.023269, 0.740027, 5.110476], [8.024542, 6.570434, 17.00307], [6.566997, 2.23495, 15.755312], [8.023365, 4.607671, 15.07808], [6.566997, 7.084107, 14.58683], [8.02515, 0.676944, 13.858457], [6.566997, 3.10126, 13.028081], [8.0292, 5.594139, 12.397618], [6.566997, 8.033339, 11.79182], [8.018297, 1.661042, 10.974598], [6.566997, 4.105529, 10.351109], [8.025052, 6.612516, 9.727676], [6.566997, 9.037788, 8.895858], [8.038566, 2.631538, 8.170382], [6.566997, 5.104705, 7.678723], [8.021563, 7.480704, 7.00409], [6.566997, 3.128185, 5.755619]]}}, {"cell": "clean Σ11(113) tilt boundary", "k_mesh": [4, 4, 2], "energy_eV": -1263695.1050534805, "stress_GPa": [[1.6013, 0.0228, -0.0602], [0.0228, 1.009, -0.0839], [-0.0602, -0.0839, 0.1366]], "total_site_moment_bohr_magnetons": 0.0, "start_made_by": "relaxation in the learned potential PET-OMat", "start_angstrom": {"symbols": ["Au", "Au", "Au", "Au", "Au", "Au", "Au", "Au", "Au", "Au", "Au", "Au", "Au", "Au", "Au", "Au", "Au", "Au", "Au", "Au", "Au", "Au", "Au", "Au", "Au", "Au", "Au", "Au", "Au", "Au", "Au", "Au", "Au", "Au", "Au", "Au", "Au", "Au", "Au", "Au", "Au", "Au", "Au", "Au", "Au", "Au", "Au", "Au", "Au", "Au", "Au", "Au", "Au", "Au", "Au", "Au", "Au", "Au", "Au", "Au", "Au", "Au", "Au", "Au", "Au", "Au", "Au", "Au", "Au", "Au", "Au", "Au", "Au", "Au", "Au", "Au", "Au", "Au", "Au", "Au", "Au", "Au", "Au", "Au", "Au", "Au", "Au", "Au", "Au", "Au", "Au", "Au", "Au", "Au", "Au", "Au"], "cell": [[8.748961, 0.0, -0.0], [0.0, 9.672341, 0.0], [-1.45816, 0.322411, 20.203903]], "positions": [[1.474496, 0.889188, 15.903014], [1.472455, 3.501271, 17.052538], [0.012107, 1.27836, 18.371809], [0.009896, 3.880504, 19.562474], [2.925532, 1.340649, 0.649553], [2.923322, 3.942793, 1.840217], [1.462973, 1.719882, 3.159488], [1.460933, 4.331966, 4.309012], [0.013176, 3.117841, 14.535569], [1.46879, 0.89803, 13.159774], [1.469209, 3.515287, 12.022887], [0.009664, 1.307419, 10.686783], [2.925765, 3.913735, 9.525243], [1.46622, 1.705866, 8.18914], [1.466639, 4.323123, 7.052253], [2.922253, 2.103312, 5.676458], [2.932656, 5.725358, 15.903014], [2.930615, 8.337442, 17.052538], [1.470267, 6.114531, 18.371809], [1.468057, 8.716675, 19.562474], [4.383692, 6.17682, 0.649553], [4.381482, 8.778964, 1.840217], [2.921134, 6.556053, 3.159488], [2.919093, 9.168136, 4.309012], [1.471336, 7.954012, 14.535569], [2.92695, 5.734201, 13.159774], [2.927369, 8.351458, 12.022887], [1.467824, 6.143589, 10.686783], [4.383925, 8.749905, 9.525243], [2.92438, 6.542037, 8.18914], [2.924799, 9.159294, 7.052253], [4.380413, 6.939483, 5.676458], [4.390816, 0.889188, 15.903014], [4.388776, 3.501271, 17.052538], [2.928428, 1.27836, 18.371809], [2.926217, 3.880504, 19.562474], [5.841853, 1.340649, 0.649553], [5.839642, 3.942793, 1.840217], [4.379294, 1.719882, 3.159488], [4.377253, 4.331966, 4.309012], [2.929496, 3.117841, 14.535569], [4.38511, 0.89803, 13.159774], [4.385529, 3.515287, 12.022887], [2.925984, 1.307419, 10.686783], [5.842086, 3.913735, 9.525243], [4.382541, 1.705866, 8.18914], [4.382959, 4.323123, 7.052253], [5.838574, 2.103312, 5.676458], [5.848977, 5.725358, 15.903014], [5.846936, 8.337442, 17.052538], [4.386588, 6.114531, 18.371809], [4.384377, 8.716675, 19.562474], [7.300013, 6.17682, 0.649553], [7.297802, 8.778964, 1.840217], [5.837454, 6.556053, 3.159488], [5.835413, 9.168136, 4.309012], [4.387656, 7.954012, 14.535569], [5.84327, 5.734201, 13.159774], [5.843689, 8.351458, 12.022887], [4.384144, 6.143589, 10.686783], [7.300246, 8.749905, 9.525243], [5.840701, 6.542037, 8.18914], [5.84112, 9.159294, 7.052253], [7.296734, 6.939483, 5.676458], [7.307137, 0.889188, 15.903014], [7.305096, 3.501271, 17.052538], [5.844748, 1.27836, 18.371809], [5.842537, 3.880504, 19.562474], [0.009212, 1.340649, 0.649553], [0.007001, 3.942793, 1.840217], [7.295614, 1.719882, 3.159488], [7.293574, 4.331966, 4.309012], [5.845817, 3.117841, 14.535569], [7.301431, 0.89803, 13.159774], [7.30185, 3.515287, 12.022887], [5.842305, 1.307419, 10.686783], [0.009445, 3.913735, 9.525243], [7.298861, 1.705866, 8.18914], [7.29928, 4.323123, 7.052253], [0.005933, 2.103312, 5.676458], [0.016336, 5.725358, 15.903014], [0.014295, 8.337442, 17.052538], [7.302908, 6.114531, 18.371809], [7.300698, 8.716675, 19.562474], [1.467372, 6.17682, 0.649553], [1.465161, 8.778964, 1.840217], [0.004813, 6.556053, 3.159488], [0.002772, 9.168136, 4.309012], [7.303977, 7.954012, 14.535569], [0.010629, 5.734201, 13.159774], [0.011048, 8.351458, 12.022887], [7.300465, 6.143589, 10.686783], [1.467605, 8.749905, 9.525243], [0.00806, 6.542037, 8.18914], [0.008479, 9.159294, 7.052253], [1.464093, 6.939483, 5.676458]]}, "relaxed_by_dft_angstrom": {"symbols": ["Au", "Au", "Au", "Au", "Au", "Au", "Au", "Au", "Au", "Au", "Au", "Au", "Au", "Au", "Au", "Au", "Au", "Au", "Au", "Au", "Au", "Au", "Au", "Au", "Au", "Au", "Au", "Au", "Au", "Au", "Au", "Au", "Au", "Au", "Au", "Au", "Au", "Au", "Au", "Au", "Au", "Au", "Au", "Au", "Au", "Au", "Au", "Au", "Au", "Au", "Au", "Au", "Au", "Au", "Au", "Au", "Au", "Au", "Au", "Au", "Au", "Au", "Au", "Au", "Au", "Au", "Au", "Au", "Au", "Au", "Au", "Au", "Au", "Au", "Au", "Au", "Au", "Au", "Au", "Au", "Au", "Au", "Au", "Au", "Au", "Au", "Au", "Au", "Au", "Au", "Au", "Au", "Au", "Au", "Au", "Au"], "cell": [[8.748961, 0.0, 0.0], [0.0, 9.672341, 0.0], [-1.45816, 0.322411, 20.203903]], "positions": [[1.462733, 0.82337, 15.901835], [1.465332, 3.448402, 17.048125], [0.008065, 1.247848, 18.374719], [0.009498, 3.867455, 19.557189], [2.92593, 1.353698, 0.654838], [2.927363, 3.973306, 1.837307], [1.470097, 1.772751, 3.163901], [1.472696, 4.397784, 4.310191], [0.010022, 3.039723, 14.536268], [1.473554, 0.843399, 13.15572], [1.470501, 3.47619, 12.028495], [0.010741, 1.298794, 10.679949], [2.924688, 3.92236, 9.532078], [1.464928, 1.744964, 8.183531], [1.461875, 4.377754, 7.056307], [2.925407, 2.181431, 5.675758], [2.920893, 5.65954, 15.901835], [2.923492, 8.284573, 17.048125], [1.466226, 6.084018, 18.374719], [1.467659, 8.703626, 19.557189], [4.384091, 6.189869, 0.654838], [4.385524, 8.809476, 1.837307], [2.928257, 6.608922, 3.163901], [2.930856, 9.233954, 4.310191], [1.468182, 7.875893, 14.536268], [2.931714, 5.67957, 13.15572], [2.928662, 8.31236, 12.028495], [1.468901, 6.134964, 10.679949], [4.382848, 8.75853, 9.532078], [2.923088, 6.581134, 8.183531], [2.920035, 9.213925, 7.056307], [4.383567, 7.017601, 5.675758], [4.379053, 0.82337, 15.901835], [4.381652, 3.448402, 17.048125], [2.924386, 1.247848, 18.374719], [2.925819, 3.867455, 19.557189], [5.842251, 1.353698, 0.654838], [5.843684, 3.973306, 1.837307], [4.386417, 1.772751, 3.163901], [4.389017, 4.397784, 4.310191], [2.926343, 3.039723, 14.536268], [4.389874, 0.843399, 13.15572], [4.386822, 3.47619, 12.028495], [2.927061, 1.298794, 10.679949], [5.841008, 3.92236, 9.532078], [4.381248, 1.744964, 8.183531], [4.378195, 4.377754, 7.056307], [5.841727, 2.181431, 5.675758], [5.837213, 5.65954, 15.901835], [5.839812, 8.284573, 17.048125], [4.382546, 6.084018, 18.374719], [4.383979, 8.703626, 19.557189], [7.300411, 6.189869, 0.654838], [7.301844, 8.809476, 1.837307], [5.844578, 6.608922, 3.163901], [5.847177, 9.233954, 4.310191], [4.384503, 7.875893, 14.536268], [5.848035, 5.67957, 13.15572], [5.844982, 8.31236, 12.028495], [4.385221, 6.134964, 10.679949], [7.299168, 8.75853, 9.532078], [5.839408, 6.581134, 8.183531], [5.836355, 9.213925, 7.056307], [7.299887, 7.017601, 5.675758], [7.295373, 0.82337, 15.901835], [7.297973, 3.448402, 17.048125], [5.840706, 1.247848, 18.374719], [5.842139, 3.867455, 19.557189], [0.00961, 1.353698, 0.654838], [0.011043, 3.973306, 1.837307], [7.302738, 1.772751, 3.163901], [7.305337, 4.397784, 4.310191], [5.842663, 3.039723, 14.536268], [7.306195, 0.843399, 13.15572], [7.303142, 3.47619, 12.028495], [5.843382, 1.298794, 10.679949], [0.008368, 3.92236, 9.532078], [7.297568, 1.744964, 8.183531], [7.294516, 4.377754, 7.056307], [0.009086, 2.181431, 5.675758], [0.004572, 5.65954, 15.901835], [0.007172, 8.284573, 17.048125], [7.298866, 6.084018, 18.374719], [7.300299, 8.703626, 19.557189], [1.46777, 6.189869, 0.654838], [1.469203, 8.809476, 1.837307], [0.011937, 6.608922, 3.163901], [0.014536, 9.233954, 4.310191], [7.300823, 7.875893, 14.536268], [0.015394, 5.67957, 13.15572], [0.012341, 8.31236, 12.028495], [7.301542, 6.134964, 10.679949], [1.466528, 8.75853, 9.532078], [0.006767, 6.581134, 8.183531], [0.003715, 9.213925, 7.056307], [1.467247, 7.017601, 5.675758]]}}, {"cell": "Σ11(113) tilt boundary with one Mo", "site": "in place of one Au, 0.0 Å from site 2, with like sites only 2.92 Å apart, 12 neighbours at 2.85–2.96 Å and the next at 4.11, +2.3 µB", "energy_from_the_grain_eV": -0.007, "dft_version": "0.2.0", "k_mesh": [4, 4, 2], "energy_eV": -1255497.8989471686, "stress_GPa": [[1.5285, 0.0164, -0.0384], [0.0164, 1.0512, -0.0849], [-0.0384, -0.0849, 0.1668]], "total_site_moment_bohr_magnetons": 2.68, "start_made_by": "relaxation in the learned potential PET-OMat", "start_angstrom": {"symbols": ["Au", "Au", "Au", "Au", "Au", "Au", "Au", "Au", "Au", "Au", "Au", "Au", "Au", "Au", "Au", "Au", "Au", "Au", "Au", "Au", "Au", "Au", "Au", "Au", "Au", "Au", "Au", "Au", "Au", "Au", "Au", "Au", "Au", "Au", "Au", "Au", "Au", "Au", "Au", "Au", "Au", "Au", "Au", "Au", "Au", "Au", "Au", "Au", "Au", "Au", "Au", "Au", "Au", "Au", "Au", "Au", "Au", "Au", "Mo", "Au", "Au", "Au", "Au", "Au", "Au", "Au", "Au", "Au", "Au", "Au", "Au", "Au", "Au", "Au", "Au", "Au", "Au", "Au", "Au", "Au", "Au", "Au", "Au", "Au", "Au", "Au", "Au", "Au", "Au", "Au", "Au", "Au", "Au", "Au", "Au", "Au"], "cell": [[8.748961, 0.0, 0.0], [0.0, 9.672341, 0.0], [-1.45816, 0.322411, 20.203903]], "positions": [[1.461843, 0.788524, 15.890354], [1.462558, 3.422396, 17.052031], [0.009659, 1.235715, 18.37273], [0.006292, 3.863227, 19.561807], [2.924263, 1.358807, 0.655916], [2.926836, 3.98618, 1.840841], [1.468763, 1.792515, 3.167035], [1.47381, 4.422987, 4.316213], [0.004394, 2.984567, 14.539189], [1.475423, 0.796673, 13.138118], [1.474592, 3.449557, 12.030723], [0.032368, 1.343142, 10.66507], [2.938688, 3.97492, 9.54345], [1.471692, 1.784457, 8.173087], [1.464491, 4.421237, 7.065037], [2.926912, 2.209092, 5.681696], [2.915037, 5.636314, 15.913774], [2.926874, 8.262718, 17.036513], [1.465557, 6.071672, 18.387019], [1.469696, 8.70333, 19.556336], [4.385612, 6.198081, 0.65826], [4.383532, 8.823262, 1.846707], [2.929331, 6.62949, 3.168291], [2.922945, 9.258879, 4.320453], [1.467094, 7.829638, 14.529747], [2.914314, 5.619564, 13.172374], [2.960864, 8.285011, 12.029914], [1.472952, 6.154861, 10.697349], [4.400889, 8.779703, 9.570137], [2.931319, 6.616913, 8.203015], [2.931318, 9.241673, 7.074093], [4.37889, 7.044309, 5.678925], [4.376935, 0.803038, 15.903939], [4.378909, 3.432836, 17.047472], [2.922878, 1.235919, 18.372522], [2.927636, 3.862636, 19.561925], [5.841254, 1.359677, 0.658862], [5.844608, 3.986131, 1.842158], [4.384713, 1.791213, 3.170115], [4.389707, 4.419561, 4.315545], [2.930379, 2.985516, 14.537848], [4.413322, 0.779419, 13.143576], [4.398816, 3.457262, 12.046223], [2.915597, 1.342608, 10.666156], [5.846379, 3.933368, 9.55085], [4.389599, 1.772634, 8.196053], [4.37562, 4.400915, 7.064348], [5.842114, 2.208334, 5.68594], [5.832037, 5.651111, 15.9065], [5.839328, 8.2741, 17.050009], [4.380592, 6.0797, 18.374163], [4.382601, 8.704511, 19.560989], [7.300112, 6.199024, 0.655446], [7.300852, 8.823777, 1.846404], [5.845634, 6.629536, 3.168689], [5.8435, 9.256547, 4.321323], [4.407381, 7.863294, 14.489536], [5.850802, 5.705493, 13.157596], [5.847682, 8.301563, 12.011648], [4.414013, 6.170856, 10.711648], [7.2897, 8.779698, 9.571012], [5.841579, 6.591517, 8.158142], [5.843476, 9.240061, 7.070956], [7.305615, 7.044962, 5.680158], [7.295463, 0.802313, 15.904552], [7.294438, 3.431855, 17.047802], [5.840229, 1.243444, 18.375963], [5.841929, 3.86991, 19.559449], [0.006073, 1.36074, 0.657729], [0.010391, 3.987301, 1.843662], [7.301255, 1.792033, 3.173559], [7.304733, 4.421073, 4.31673], [5.840972, 3.032574, 14.537886], [7.287024, 0.779721, 13.144026], [7.299662, 3.458499, 12.047736], [5.848719, 1.277393, 10.707495], [0.004278, 3.975138, 9.543595], [7.302015, 1.772933, 8.195077], [7.301898, 4.401402, 7.064944], [0.011271, 2.21048, 5.683373], [-0.001626, 5.636243, 15.914553], [0.00371, 8.262533, 17.038282], [7.299768, 6.0791, 18.375654], [7.301347, 8.704821, 19.559796], [1.466082, 6.199134, 0.660682], [1.467257, 8.823201, 1.841586], [0.011664, 6.63172, 3.171026], [0.013048, 9.260777, 4.323461], [7.276991, 7.86266, 14.489511], [0.041576, 5.619834, 13.173091], [-0.015565, 8.285379, 12.030352], [7.279922, 6.171167, 10.712756], [1.47164, 8.788391, 9.548221], [0.003583, 6.616384, 8.204868], [0.006707, 9.240828, 7.076747], [1.467659, 7.050394, 5.687931]]}, "relaxed_by_dft_angstrom": {"symbols": ["Au", "Au", "Au", "Au", "Au", "Au", "Au", "Au", "Au", "Au", "Au", "Au", "Au", "Au", "Au", "Au", "Au", "Au", "Au", "Au", "Au", "Au", "Au", "Au", "Au", "Au", "Au", "Au", "Au", "Au", "Au", "Au", "Au", "Au", "Au", "Au", "Au", "Au", "Au", "Au", "Au", "Au", "Au", "Au", "Au", "Au", "Au", "Au", "Au", "Au", "Au", "Au", "Au", "Au", "Au", "Au", "Au", "Au", "Mo", "Au", "Au", "Au", "Au", "Au", "Au", "Au", "Au", "Au", "Au", "Au", "Au", "Au", "Au", "Au", "Au", "Au", "Au", "Au", "Au", "Au", "Au", "Au", "Au", "Au", "Au", "Au", "Au", "Au", "Au", "Au", "Au", "Au", "Au", "Au", "Au", "Au"], "cell": [[8.748961, 0.0, 0.0], [0.0, 9.672341, 0.0], [-1.45816, 0.322411, 20.203903]], "positions": [[1.465166, 0.806579, 15.910221], [1.465597, 3.431819, 17.056693], [0.005551, 1.236259, 18.378764], [0.005227, 3.860994, 19.562314], [2.923579, 1.359893, 0.658036], [2.925036, 3.986324, 1.846082], [1.467857, 1.797546, 3.168547], [1.470858, 4.430927, 4.317346], [0.013771, 3.022894, 14.540051], [1.473814, 0.827468, 13.161391], [1.473497, 3.462533, 12.030381], [0.024333, 1.311373, 10.683403], [2.932027, 3.938235, 9.537353], [1.469858, 1.75691, 8.181499], [1.467403, 4.400147, 7.064227], [2.928121, 2.20507, 5.679181], [2.918767, 5.647616, 15.909858], [2.925119, 8.265766, 17.0585], [1.463948, 6.069839, 18.387173], [1.466889, 8.700591, 19.569036], [4.384302, 6.193918, 0.659227], [4.385397, 8.823165, 1.844921], [2.92788, 6.63627, 3.165789], [2.925882, 9.264665, 4.311227], [1.468745, 7.857256, 14.547483], [2.919415, 5.654816, 13.162459], [2.937716, 8.302549, 12.026135], [1.471304, 6.138526, 10.684925], [4.395046, 8.763669, 9.546159], [2.929427, 6.597893, 8.191755], [2.9321, 9.233179, 7.061785], [4.38666, 7.043599, 5.677718], [4.378821, 0.810624, 15.912932], [4.381313, 3.434839, 17.052615], [2.924157, 1.236604, 18.380661], [2.924448, 3.860591, 19.567317], [5.843342, 1.356696, 0.656215], [5.842774, 3.985133, 1.84211], [4.38633, 1.79708, 3.164911], [4.38698, 4.426127, 4.315474], [2.928813, 3.025507, 14.54024], [4.401526, 0.803749, 13.158519], [4.39416, 3.46396, 12.037234], [2.919897, 1.311165, 10.681591], [5.845943, 3.927819, 9.541324], [4.384066, 1.765293, 8.195437], [4.381874, 4.396957, 7.063939], [5.84444, 2.213968, 5.681015], [5.836701, 5.648035, 15.905308], [5.837578, 8.268246, 17.052053], [4.379443, 6.070206, 18.375975], [4.383106, 8.694404, 19.564944], [7.30064, 6.18897, 0.657265], [7.301735, 8.82082, 1.839455], [5.845684, 6.631198, 3.166374], [5.846051, 9.261122, 4.310767], [4.399612, 7.875802, 14.509892], [5.850174, 5.694342, 13.163705], [5.845021, 8.301873, 12.014805], [4.399991, 6.150737, 10.702462], [7.297881, 8.766138, 9.54978], [5.842675, 6.597606, 8.168999], [5.843767, 9.249191, 7.061097], [7.302017, 7.045644, 5.681299], [7.298821, 0.809563, 15.912859], [7.297966, 3.435668, 17.045861], [5.83997, 1.237972, 18.380796], [5.842053, 3.864167, 19.560122], [0.008472, 1.357987, 0.657791], [0.010765, 3.986215, 1.84517], [7.300813, 1.799039, 3.164587], [7.303147, 4.425557, 4.317929], [5.843418, 3.022527, 14.536727], [7.292509, 0.804034, 13.157682], [7.299095, 3.462415, 12.039123], [5.844378, 1.277443, 10.70167], [0.008634, 3.937115, 9.540286], [7.303503, 1.763912, 8.197924], [7.303855, 4.396865, 7.064676], [0.01201, 2.205562, 5.680688], [0.007321, 5.64783, 15.90656], [0.006637, 8.26577, 17.056382], [7.299099, 6.071698, 18.373879], [7.297171, 8.694594, 19.558335], [1.465466, 6.193037, 0.659667], [1.466283, 8.82209, 1.837161], [0.009631, 6.633979, 3.168931], [0.010964, 9.263733, 4.31049], [7.282668, 7.877117, 14.513651], [0.028577, 5.654018, 13.160005], [0.004809, 8.301943, 12.032308], [7.290824, 6.153167, 10.700334], [1.469875, 8.768519, 9.532169], [0.008978, 6.597283, 8.192221], [0.00703, 9.234291, 7.061906], [1.470293, 7.051756, 5.682806]]}}, {"cell": "Σ11(113) tilt boundary with one Mo", "site": "in place of one Au, 0.0 Å from site 4, with like sites only 2.86 Å apart, 12 neighbours at 2.86–2.95 Å and the next at 4.04, +2.4 µB", "energy_from_the_grain_eV": 0.04, "dft_version": "0.2.0", "k_mesh": [4, 4, 2], "energy_eV": -1255497.851633118, "stress_GPa": [[1.5103, 0.0165, -0.0434], [0.0165, 1.0645, -0.0779], [-0.0434, -0.0779, 0.1715]], "total_site_moment_bohr_magnetons": 2.73, "start_made_by": "relaxation in the learned potential PET-OMat", "start_angstrom": {"symbols": ["Au", "Au", "Au", "Au", "Au", "Au", "Au", "Au", "Au", "Au", "Au", "Au", "Mo", "Au", "Au", "Au", "Au", "Au", "Au", "Au", "Au", "Au", "Au", "Au", "Au", "Au", "Au", "Au", "Au", "Au", "Au", "Au", "Au", "Au", "Au", "Au", "Au", "Au", "Au", "Au", "Au", "Au", "Au", "Au", "Au", "Au", "Au", "Au", "Au", "Au", "Au", "Au", "Au", "Au", "Au", "Au", "Au", "Au", "Au", "Au", "Au", "Au", "Au", "Au", "Au", "Au", "Au", "Au", "Au", "Au", "Au", "Au", "Au", "Au", "Au", "Au", "Au", "Au", "Au", "Au", "Au", "Au", "Au", "Au", "Au", "Au", "Au", "Au", "Au", "Au", "Au", "Au", "Au", "Au", "Au", "Au"], "cell": [[8.748961, 0.0, 0.0], [0.0, 9.672341, 0.0], [-1.45816, 0.322411, 20.203903]], "positions": [[1.461787, 0.803435, 15.900594], [1.461408, 3.431488, 17.053656], [0.010866, 1.241943, 18.377559], [0.007179, 3.868912, 19.565105], [2.924283, 1.366871, 0.660244], [2.926742, 3.99389, 1.849483], [1.463084, 1.80433, 3.16681], [1.465353, 4.436883, 4.326197], [0.01518, 3.019588, 14.524599], [1.470329, 0.820969, 13.155878], [1.49516, 3.459983, 11.993101], [-0.005017, 1.257108, 10.696136], [2.928889, 3.927476, 9.529285], [1.495652, 1.799064, 8.215216], [1.483339, 4.409451, 7.094783], [2.924262, 2.205606, 5.64824], [2.916036, 5.640618, 15.919181], [2.924162, 8.272299, 17.053491], [1.465478, 6.074908, 18.383311], [1.46936, 8.704884, 19.562692], [4.38365, 6.199061, 0.665468], [4.382842, 8.82782, 1.844369], [2.927905, 6.635329, 3.175247], [2.925595, 9.263094, 4.318199], [1.466588, 7.851256, 14.540331], [2.93608, 5.672114, 13.186521], [2.93056, 8.298825, 12.024097], [1.491056, 6.087503, 10.666274], [4.383277, 8.759967, 9.541226], [2.928308, 6.575567, 8.214031], [2.927634, 9.240816, 7.071347], [4.382568, 7.056899, 5.688891], [4.38283, 0.802256, 15.901497], [4.379927, 3.430593, 17.046477], [2.924377, 1.24287, 18.374966], [2.926786, 3.868192, 19.56582], [5.838527, 1.366144, 0.658539], [5.846767, 3.99404, 1.846225], [4.388571, 1.804555, 3.167328], [4.393505, 4.436779, 4.328414], [2.923174, 3.015121, 14.536179], [4.390831, 0.822166, 13.156285], [4.367958, 3.460729, 11.991789], [2.930693, 1.333553, 10.678377], [5.816646, 3.913771, 9.537476], [4.361293, 1.798752, 8.216727], [4.367634, 4.410048, 7.096342], [5.834342, 2.224951, 5.693773], [5.83369, 5.635897, 15.899201], [5.838746, 8.263504, 17.054241], [4.382878, 6.076872, 18.381826], [4.384324, 8.705022, 19.564635], [7.3011, 6.200531, 0.660445], [7.300381, 8.82908, 1.844055], [5.846051, 6.637122, 3.173689], [5.842967, 9.27055, 4.315935], [4.385268, 7.85187, 14.540055], [5.851192, 5.642629, 13.147882], [5.840453, 8.266908, 12.028634], [4.372555, 6.08889, 10.665643], [7.304031, 8.751786, 9.531215], [5.861608, 6.638127, 8.167298], [5.834042, 9.28106, 7.062054], [7.301595, 7.060621, 5.670461], [7.296139, 0.797183, 15.910864], [7.296203, 3.427009, 17.042627], [5.840111, 1.240996, 18.378997], [5.842241, 3.868972, 19.554914], [0.00884, 1.365387, 0.65786], [0.006342, 3.993372, 1.844625], [7.300437, 1.801071, 3.167683], [7.303812, 4.42189, 4.32944], [5.833074, 3.020006, 14.521416], [7.305595, 0.806123, 13.171319], [7.306424, 3.44293, 12.023067], [5.867379, 1.256812, 10.697079], [0.041108, 3.913212, 9.536823], [7.302559, 1.778446, 8.198237], [7.299463, 4.418344, 7.075745], [0.014488, 2.225565, 5.693644], [-0.00082, 5.636053, 15.900424], [0.00923, 8.264105, 17.054064], [7.299061, 6.074825, 18.373905], [7.301431, 8.704857, 19.561727], [1.466892, 6.199566, 0.661909], [1.46797, 8.827724, 1.843141], [0.011433, 6.637131, 3.172433], [0.009182, 9.270517, 4.316302], [7.300428, 7.847249, 14.537429], [0.020748, 5.642612, 13.149555], [0.021006, 8.266208, 12.028411], [7.307102, 6.109323, 10.667272], [1.476248, 8.75952, 9.54105], [-0.004139, 6.637848, 8.167563], [0.021072, 9.280834, 7.062545], [1.470897, 7.056964, 5.68892]]}, "relaxed_by_dft_angstrom": {"symbols": ["Au", "Au", "Au", "Au", "Au", "Au", "Au", "Au", "Au", "Au", "Au", "Au", "Mo", "Au", "Au", "Au", "Au", "Au", "Au", "Au", "Au", "Au", "Au", "Au", "Au", "Au", "Au", "Au", "Au", "Au", "Au", "Au", "Au", "Au", "Au", "Au", "Au", "Au", "Au", "Au", "Au", "Au", "Au", "Au", "Au", "Au", "Au", "Au", "Au", "Au", "Au", "Au", "Au", "Au", "Au", "Au", "Au", "Au", "Au", "Au", "Au", "Au", "Au", "Au", "Au", "Au", "Au", "Au", "Au", "Au", "Au", "Au", "Au", "Au", "Au", "Au", "Au", "Au", "Au", "Au", "Au", "Au", "Au", "Au", "Au", "Au", "Au", "Au", "Au", "Au", "Au", "Au", "Au", "Au", "Au", "Au"], "cell": [[8.748961, 0.0, 0.0], [0.0, 9.672341, 0.0], [-1.45816, 0.322411, 20.203903]], "positions": [[1.463806, 0.799443, 15.904124], [1.46583, 3.429011, 17.055926], [0.009345, 1.2402, 18.378477], [0.008456, 3.869054, 19.568271], [2.924477, 1.366593, 0.660257], [2.926909, 3.997149, 1.844964], [1.465897, 1.805197, 3.165989], [1.465838, 4.436711, 4.312331], [0.013993, 3.026502, 14.539345], [1.470908, 0.830497, 13.156991], [1.48071, 3.467655, 12.001438], [0.003095, 1.28935, 10.688326], [2.928858, 3.933753, 9.523001], [1.482266, 1.774647, 8.206226], [1.47787, 4.392339, 7.071346], [2.927891, 2.198056, 5.658321], [2.923061, 5.636107, 15.91181], [2.9253, 8.266517, 17.053642], [1.465483, 6.074784, 18.378552], [1.466902, 8.706115, 19.561537], [4.382414, 6.204118, 0.656839], [4.383413, 8.83258, 1.843501], [2.926932, 6.643004, 3.162267], [2.926903, 9.262718, 4.32068], [1.469949, 7.853516, 14.540968], [2.931648, 5.657361, 13.176891], [2.928462, 8.299403, 12.033454], [1.480176, 6.113328, 10.684177], [4.384138, 8.758283, 9.543916], [2.927415, 6.570731, 8.206779], [2.927761, 9.226604, 7.07307], [4.383975, 7.041085, 5.685353], [4.383404, 0.800319, 15.905305], [4.379075, 3.430486, 17.05129], [2.923863, 1.239728, 18.37798], [2.92354, 3.867652, 19.565415], [5.84086, 1.365971, 0.658622], [5.843639, 3.994633, 1.840047], [4.386462, 1.804124, 3.167283], [4.389919, 4.435637, 4.313778], [2.92483, 3.009369, 14.535987], [4.390596, 0.828561, 13.158915], [4.377174, 3.467595, 12.005721], [2.930542, 1.315255, 10.683138], [5.83639, 3.927773, 9.532431], [4.373172, 1.776321, 8.205131], [4.380793, 4.393801, 7.073792], [5.842533, 2.20436, 5.684678], [5.837976, 5.637572, 15.907986], [5.839173, 8.264535, 17.052117], [4.381379, 6.07723, 18.38321], [4.383687, 8.705584, 19.565589], [7.300883, 6.200214, 0.661902], [7.299235, 8.828434, 1.846826], [5.843237, 6.640916, 3.169436], [5.842006, 9.266932, 4.318561], [4.383519, 7.853367, 14.537023], [5.848553, 5.660677, 13.161811], [5.846893, 8.298648, 12.035175], [4.379766, 6.113474, 10.684009], [7.303564, 8.764126, 9.536674], [5.85492, 6.609486, 8.182743], [5.837788, 9.241931, 7.06494], [7.302534, 7.041866, 5.676007], [7.297705, 0.80313, 15.909912], [7.298898, 3.427309, 17.061397], [5.836978, 1.239611, 18.378089], [5.838728, 3.867724, 19.558871], [0.008512, 1.362572, 0.655352], [0.007565, 3.992236, 1.838025], [7.301681, 1.798655, 3.16277], [7.303074, 4.421273, 4.31418], [5.84045, 3.025582, 14.539687], [7.304944, 0.834654, 13.165507], [7.30539, 3.466976, 12.032259], [5.854771, 1.288942, 10.688475], [0.021631, 3.928291, 9.527137], [7.302125, 1.760102, 8.187253], [7.302146, 4.397887, 7.057861], [0.014648, 2.204509, 5.683869], [0.004772, 5.636948, 15.907443], [0.008432, 8.265818, 17.05599], [7.296766, 6.075957, 18.377342], [7.297114, 8.705453, 19.563714], [1.466742, 6.204729, 0.653579], [1.468743, 8.831537, 1.843487], [0.010297, 6.640679, 3.167641], [0.012258, 9.2663, 4.316791], [7.302841, 7.862375, 14.541787], [0.015119, 5.662527, 13.159777], [0.013355, 8.300359, 12.033662], [7.304277, 6.132349, 10.682143], [1.4732, 8.758802, 9.542226], [0.002557, 6.609428, 8.181274], [0.016211, 9.242493, 7.062971], [1.472379, 7.041402, 5.683275]]}}, {"cell": "Σ11(113) tilt boundary with one Mo", "site": "in place of one Au, 0.0 Å from site 3, with like sites only 2.92 Å apart, 12 neighbours at 2.91–2.97 Å and the next at 4.14, +2.6 µB", "energy_from_the_grain_eV": 0.079, "dft_version": "0.2.0", "k_mesh": [4, 4, 2], "energy_eV": -1255497.8129014368, "stress_GPa": [[1.5416, 0.0149, -0.0386], [0.0149, 1.0132, -0.084], [-0.0386, -0.084, 0.0941]], "total_site_moment_bohr_magnetons": 2.96, "start_made_by": "relaxation in the learned potential PET-OMat", "start_angstrom": {"symbols": ["Au", "Au", "Au", "Au", "Au", "Au", "Au", "Au", "Au", "Au", "Au", "Au", "Au", "Au", "Au", "Au", "Au", "Au", "Au", "Au", "Au", "Au", "Au", "Au", "Au", "Au", "Au", "Au", "Au", "Au", "Au", "Mo", "Au", "Au", "Au", "Au", "Au", "Au", "Au", "Au", "Au", "Au", "Au", "Au", "Au", "Au", "Au", "Au", "Au", "Au", "Au", "Au", "Au", "Au", "Au", "Au", "Au", "Au", "Au", "Au", "Au", "Au", "Au", "Au", "Au", "Au", "Au", "Au", "Au", "Au", "Au", "Au", "Au", "Au", "Au", "Au", "Au", "Au", "Au", "Au", "Au", "Au", "Au", "Au", "Au", "Au", "Au", "Au", "Au", "Au", "Au", "Au", "Au", "Au", "Au", "Au"], "cell": [[8.748961, 0.0, 0.0], [0.0, 9.672341, 0.0], [-1.45816, 0.322411, 20.203903]], "positions": [[1.46873, 0.81959, 15.909146], [1.464686, 3.447198, 17.055831], [0.010478, 1.246505, 18.378555], [0.009411, 3.869601, 19.564522], [2.922976, 1.363987, 0.6589], [2.927693, 3.985302, 1.848506], [1.476909, 1.76466, 3.169216], [1.458537, 4.380492, 4.313108], [0.008979, 3.036947, 14.543908], [1.469992, 0.844424, 13.163253], [1.472297, 3.477876, 12.032653], [0.011952, 1.296081, 10.684408], [2.928128, 3.935546, 9.530539], [1.474033, 1.736798, 8.188617], [1.451783, 4.361765, 7.065429], [2.927689, 2.20101, 5.679731], [2.917252, 5.65888, 15.905064], [2.927508, 8.281913, 17.054604], [1.467522, 6.083687, 18.384792], [1.468021, 8.705419, 19.561128], [4.385252, 6.196201, 0.669401], [4.385965, 8.83331, 1.81844], [2.938742, 6.622966, 3.20586], [2.956551, 9.232274, 4.322112], [1.469491, 7.872526, 14.538724], [2.93432, 5.681837, 13.156068], [2.926626, 8.316774, 12.033279], [1.475326, 6.142423, 10.67297], [4.384982, 8.78168, 9.560776], [2.936022, 6.595536, 8.15205], [2.947539, 9.212518, 7.05614], [4.382974, 7.081215, 5.680315], [4.383546, 0.820699, 15.905982], [4.380659, 3.446919, 17.052607], [2.927993, 1.250079, 18.380662], [2.926484, 3.87174, 19.565262], [5.845756, 1.363648, 0.659159], [5.843906, 3.985105, 1.84883], [4.385029, 1.809518, 3.171566], [4.387144, 4.461486, 4.333357], [2.924201, 3.041554, 14.540298], [4.387516, 0.850003, 13.158468], [4.388439, 3.481213, 12.028932], [2.925167, 1.310559, 10.684112], [5.844385, 3.934948, 9.529358], [4.382739, 1.783387, 8.182768], [4.38182, 4.439649, 7.039239], [5.8369, 2.202144, 5.678927], [5.832625, 5.655728, 15.902691], [5.842413, 8.277781, 17.056687], [4.383557, 6.083715, 18.381308], [4.390391, 8.704768, 19.562917], [7.296865, 6.194848, 0.674351], [7.300639, 8.809569, 1.850278], [5.834185, 6.624086, 3.206333], [5.821551, 9.233915, 4.320449], [4.38593, 7.877898, 14.539034], [5.850768, 5.68176, 13.153715], [5.848303, 8.315499, 12.033575], [4.387645, 6.142816, 10.675061], [7.298602, 8.75866, 9.52828], [5.830739, 6.59527, 8.150472], [5.811329, 9.212034, 7.05429], [7.265707, 7.015521, 5.680136], [7.299718, 0.815525, 15.907304], [7.295806, 3.444532, 17.05181], [5.84492, 1.24597, 18.37819], [5.841901, 3.86906, 19.56333], [0.010074, 1.351008, 0.660279], [0.010459, 3.97503, 1.837199], [7.295365, 1.76511, 3.169337], [7.317179, 4.382304, 4.313675], [5.840833, 3.040046, 14.538342], [7.304204, 0.843254, 13.162363], [7.304407, 3.477413, 12.031952], [5.847862, 1.309601, 10.683196], [0.011968, 3.924867, 9.546021], [7.291959, 1.734908, 8.187981], [7.312828, 4.359794, 7.065965], [0.008166, 2.162169, 5.681643], [0.002471, 5.654286, 15.90761], [0.011369, 8.277236, 17.053916], [7.298466, 6.079719, 18.384599], [7.304178, 8.699888, 19.566347], [1.47232, 6.195251, 0.673982], [1.473161, 8.80969, 1.850903], [0.01279, 6.60748, 3.18546], [0.013914, 9.231552, 4.316347], [7.30115, 7.86985, 14.541284], [0.01722, 5.67742, 13.155568], [0.012973, 8.310926, 12.03059], [7.300943, 6.142585, 10.670572], [1.470641, 8.759142, 9.529393], [0.009355, 6.580095, 8.172869], [0.00531, 9.211638, 7.059625], [1.50108, 7.014793, 5.68124]]}, "relaxed_by_dft_angstrom": {"symbols": ["Au", "Au", "Au", "Au", "Au", "Au", "Au", "Au", "Au", "Au", "Au", "Au", "Au", "Au", "Au", "Au", "Au", "Au", "Au", "Au", "Au", "Au", "Au", "Au", "Au", "Au", "Au", "Au", "Au", "Au", "Au", "Mo", "Au", "Au", "Au", "Au", "Au", "Au", "Au", "Au", "Au", "Au", "Au", "Au", "Au", "Au", "Au", "Au", "Au", "Au", "Au", "Au", "Au", "Au", "Au", "Au", "Au", "Au", "Au", "Au", "Au", "Au", "Au", "Au", "Au", "Au", "Au", "Au", "Au", "Au", "Au", "Au", "Au", "Au", "Au", "Au", "Au", "Au", "Au", "Au", "Au", "Au", "Au", "Au", "Au", "Au", "Au", "Au", "Au", "Au", "Au", "Au", "Au", "Au", "Au", "Au"], "cell": [[8.748961, 0.0, 0.0], [0.0, 9.672341, 0.0], [-1.45816, 0.322411, 20.203903]], "positions": [[1.467125, 0.81951, 15.906785], [1.464993, 3.441743, 17.056979], [0.007876, 1.245989, 18.383112], [0.00754, 3.870548, 19.562773], [2.925582, 1.354842, 0.662831], [2.925564, 3.977655, 1.841249], [1.473752, 1.7873, 3.16988], [1.466743, 4.413692, 4.315361], [0.011353, 3.041265, 14.543897], [1.469502, 0.843584, 13.158718], [1.470907, 3.479413, 12.033644], [0.01193, 1.309969, 10.682331], [2.926195, 3.925352, 9.535725], [1.470338, 1.75498, 8.188377], [1.458537, 4.384162, 7.063022], [2.929134, 2.190998, 5.679257], [2.922238, 5.652453, 15.910472], [2.926344, 8.279559, 17.054282], [1.466866, 6.083126, 18.379495], [1.468182, 8.703803, 19.566049], [4.386866, 6.181935, 0.654714], [4.385746, 8.808806, 1.833907], [2.935827, 6.61695, 3.175753], [2.943415, 9.230313, 4.31874], [1.470382, 7.879061, 14.541127], [2.930709, 5.678634, 13.166191], [2.928404, 8.311441, 12.030339], [1.473776, 6.144151, 10.690479], [4.384433, 8.757966, 9.545234], [2.930169, 6.588531, 8.176014], [2.937063, 9.2108, 7.058482], [4.38373, 7.01829, 5.678704], [4.383851, 0.820028, 15.907028], [4.384452, 3.441035, 17.056957], [2.923794, 1.241953, 18.379121], [2.924954, 3.860616, 19.560518], [5.844124, 1.353386, 0.657683], [5.845967, 3.976103, 1.840652], [4.388031, 1.7806, 3.164235], [4.388333, 4.417027, 4.317633], [2.926525, 3.035824, 14.54217], [4.386958, 0.839502, 13.160181], [4.386995, 3.472131, 12.0361], [2.926779, 1.299795, 10.686428], [5.844087, 3.925627, 9.536836], [4.382499, 1.758268, 8.189749], [4.38355, 4.402126, 7.050972], [5.841538, 2.191358, 5.680506], [5.836503, 5.65536, 15.904624], [5.840575, 8.2836, 17.053325], [4.383605, 6.081319, 18.375921], [4.384142, 8.704322, 19.563727], [7.297594, 6.199266, 0.652381], [7.303108, 8.820916, 1.843457], [5.839552, 6.615217, 3.180196], [5.833804, 9.229008, 4.317977], [4.384727, 7.874872, 14.539772], [5.849643, 5.680011, 13.160463], [5.843552, 8.312982, 12.029766], [4.384457, 6.126988, 10.689624], [7.3027, 8.768639, 9.534232], [5.835119, 6.589871, 8.180049], [5.825468, 9.211989, 7.05763], [7.2956, 7.02742, 5.684503], [7.29988, 0.821276, 15.905011], [7.298689, 3.444449, 17.053359], [5.844043, 1.246438, 18.379938], [5.843302, 3.869314, 19.562541], [0.010412, 1.364724, 0.664053], [0.01053, 3.993524, 1.839766], [7.297872, 1.785966, 3.17016], [7.310833, 4.410881, 4.31606], [5.843668, 3.03889, 14.539359], [7.303797, 0.844639, 13.156727], [7.305009, 3.478226, 12.032951], [5.84305, 1.300075, 10.683325], [0.011, 3.94124, 9.541706], [7.297084, 1.755033, 8.189371], [7.306578, 4.385484, 7.063883], [0.010837, 2.190268, 5.680123], [0.008786, 5.657288, 15.910886], [0.009787, 8.283855, 17.053451], [7.297367, 6.084212, 18.370548], [7.300938, 8.705368, 19.561658], [1.471027, 6.198573, 0.652097], [1.468268, 8.819565, 1.844958], [0.010405, 6.627743, 3.158822], [0.013368, 9.25462, 4.313457], [7.30128, 7.878765, 14.541538], [0.015759, 5.678887, 13.166244], [0.011277, 8.313236, 12.034562], [7.299621, 6.144096, 10.690541], [1.466598, 8.768808, 9.534804], [0.010119, 6.597082, 8.196943], [0.00798, 9.231694, 7.060447], [1.473321, 7.027404, 5.678412]]}}, {"cell": "clean Σ5(100) twist boundary", "k_mesh": [4, 4, 2], "energy_eV": -1316346.947718376, "stress_GPa": [[1.8846, -0.038, -0.0541], [-0.038, 1.7833, 0.018], [-0.0541, 0.018, 0.1908]], "total_site_moment_bohr_magnetons": 0.0, "start_made_by": "relaxation in the learned potential PET-OMat", "start_angstrom": {"symbols": ["Au", "Au", "Au", "Au", "Au", "Au", "Au", "Au", "Au", "Au", "Au", "Au", "Au", "Au", "Au", "Au", "Au", "Au", "Au", "Au", "Au", "Au", "Au", "Au", "Au", "Au", "Au", "Au", "Au", "Au", "Au", "Au", "Au", "Au", "Au", "Au", "Au", "Au", "Au", "Au", "Au", "Au", "Au", "Au", "Au", "Au", "Au", "Au", "Au", "Au", "Au", "Au", "Au", "Au", "Au", "Au", "Au", "Au", "Au", "Au", "Au", "Au", "Au", "Au", "Au", "Au", "Au", "Au", "Au", "Au", "Au", "Au", "Au", "Au", "Au", "Au", "Au", "Au", "Au", "Au", "Au", "Au", "Au", "Au", "Au", "Au", "Au", "Au", "Au", "Au", "Au", "Au", "Au", "Au", "Au", "Au", "Au", "Au", "Au", "Au"], "cell": [[8.748961, -2.91632, 0.0], [2.91632, 8.748961, 0.0], [1.749792, -0.583264, 21.268301]], "positions": [[10.52832, 2.248546, 17.20622], [4.685574, 2.324675, 16.860195], [4.673985, 5.31329, 17.206249], [7.675675, 2.337467, 17.205697], [10.43812, -0.601266, 17.205359], [11.928068, 3.802462, 19.191777], [6.127068, 3.735578, 19.197805], [9.05504, 0.870618, 19.289798], [3.24663, 0.924336, 19.188972], [3.276237, 3.7679, 19.193999], [0.018773, 0.001207, 0.010574], [10.527249, -0.582976, 21.277035], [10.520151, 2.338549, 21.267928], [2.93247, 2.913242, 0.02152], [2.925372, 5.834768, 0.012413], [1.524553, 1.449329, 2.097671], [10.176384, 1.483891, 2.09545], [10.205991, 4.327455, 2.100476], [4.397581, 4.381173, 1.99965], [7.325553, 1.516214, 2.091643], [2.9243, 3.003246, 4.083229], [3.014501, 5.853057, 4.08409], [5.776946, 2.914324, 4.083752], [8.778636, -0.061499, 4.0832], [8.767047, 2.927117, 4.429254], [2.695462, 1.97962, 14.71824], [10.855504, 3.252784, 14.71735], [4.333188, 4.31359, 14.71738], [6.668658, 2.67314, 14.717902], [9.053063, 0.868845, 15.063404], [4.685056, 2.32728, 12.633801], [4.145741, 6.396571, 12.731822], [9.364015, -1.114792, 12.734627], [8.74641, 2.862464, 12.725794], [11.046468, 1.177823, 12.729601], [9.642631, -3.206745, 10.644724], [9.058894, 0.871101, 10.633778], [2.635133, 2.047729, 10.646564], [10.817488, 3.204062, 10.642885], [4.393726, 4.380691, 10.655671], [8.767564, 2.924512, 8.655648], [2.406153, 4.073968, 8.559848], [4.706211, 2.389328, 8.563655], [4.088606, 6.366584, 8.554822], [9.30688, -1.14478, 8.557627], [10.757159, 3.272172, 6.571209], [4.399557, 4.382946, 6.226045], [6.783963, 2.578652, 6.571547], [9.119432, 0.938202, 6.572069], [2.597117, 1.999008, 6.572098], [4.695679, -0.667775, 17.20622], [10.518215, 5.240995, 16.860195], [7.590305, -0.519351, 17.206249], [1.843034, -0.578853, 17.205697], [7.521799, 5.231375, 17.205359], [6.095427, 0.886142, 19.191777], [9.043388, -2.097063, 19.197805], [6.138719, 6.703259, 19.289798], [9.079271, 3.840657, 19.188972], [9.108878, 6.684221, 19.193999], [5.851414, 2.917528, 0.010574], [7.610928, 5.249665, 21.277035], [4.68751, -0.577771, 21.267928], [8.765111, 5.829563, 0.02152], [5.841692, 0.002127, 0.012413], [7.357194, 4.36565, 2.097671], [4.343743, -1.432429, 2.09545], [4.37335, 1.411135, 2.100476], [7.313901, -1.451468, 1.99965], [4.409232, 7.348855, 2.091643], [8.756941, 5.919566, 4.083229], [5.930821, 0.020416, 4.08409], [11.609587, 5.830644, 4.083752], [5.862316, 5.771142, 4.0832], [2.934406, 0.010796, 4.429254], [8.528103, 4.89594, 14.71824], [5.022863, 0.336463, 14.71735], [7.249509, -1.519051, 14.71738], [9.584978, -3.159501, 14.717902], [6.136743, 6.701486, 15.063404], [10.517697, 5.2436, 12.633801], [7.062061, 0.56393, 12.731822], [6.447695, 4.717849, 12.734627], [2.913769, -0.053857, 12.725794], [5.213827, -1.738497, 12.729601], [6.72631, 2.625896, 10.644724], [6.142574, 6.703742, 10.633778], [8.467774, 4.96405, 10.646564], [4.984847, 0.287742, 10.642885], [7.310047, -1.45195, 10.655671], [2.934923, 0.008191, 8.655648], [5.322473, -1.758673, 8.559848], [10.538852, 5.305648, 8.563655], [7.004926, 0.533943, 8.554822], [6.39056, 4.687861, 8.557627], [4.924518, 0.355851, 6.571209], [7.315878, -1.449695, 6.226045], [3.867642, 8.411293, 6.571547], [6.203112, 6.770843, 6.572069], [8.429758, 4.915328, 6.572098]]}, "relaxed_by_dft_angstrom": {"symbols": ["Au", "Au", "Au", "Au", "Au", "Au", "Au", "Au", "Au", "Au", "Au", "Au", "Au", "Au", "Au", "Au", "Au", "Au", "Au", "Au", "Au", "Au", "Au", "Au", "Au", "Au", "Au", "Au", "Au", "Au", "Au", "Au", "Au", "Au", "Au", "Au", "Au", "Au", "Au", "Au", "Au", "Au", "Au", "Au", "Au", "Au", "Au", "Au", "Au", "Au", "Au", "Au", "Au", "Au", "Au", "Au", "Au", "Au", "Au", "Au", "Au", "Au", "Au", "Au", "Au", "Au", "Au", "Au", "Au", "Au", "Au", "Au", "Au", "Au", "Au", "Au", "Au", "Au", "Au", "Au", "Au", "Au", "Au", "Au", "Au", "Au", "Au", "Au", "Au", "Au", "Au", "Au", "Au", "Au", "Au", "Au", "Au", "Au", "Au", "Au"], "cell": [[8.748961, -2.91632, 0.0], [2.91632, 8.748961, 0.0], [1.749792, -0.583264, 21.268301]], "positions": [[10.526207, 2.264002, 17.208182], [4.684093, 2.327112, 16.847706], [4.674184, 5.304876, 17.207951], [7.659124, 2.337966, 17.210229], [10.451172, -0.59909, 17.207412], [11.932421, 3.810074, 19.191038], [6.125629, 3.748337, 19.205041], [9.05925, 0.8701, 19.289341], [3.245659, 0.915497, 19.188831], [3.271506, 3.769402, 19.191925], [0.018774, 0.001207, 0.010574], [10.532606, -0.584734, 21.27878], [10.524332, 2.340078, 21.271041], [2.928289, 2.911713, 0.018408], [2.920015, 5.836526, 0.010669], [1.5202, 1.441717, 2.098411], [10.181115, 1.48239, 2.097524], [10.206961, 4.336295, 2.100617], [4.393371, 4.381691, 2.000107], [7.326992, 1.503454, 2.084407], [2.926414, 2.98779, 4.081267], [3.001449, 5.850881, 4.082037], [5.793497, 2.913825, 4.07922], [8.778437, -0.053084, 4.081498], [8.768527, 2.92468, 4.441743], [2.686326, 1.989192, 14.716188], [10.850295, 3.246172, 14.715649], [4.344153, 4.324686, 14.715418], [6.682198, 2.663608, 14.71337], [9.05571, 0.869907, 15.075893], [4.681378, 2.329391, 12.634258], [4.146825, 6.405272, 12.732562], [9.359488, -1.122446, 12.734768], [8.755216, 2.871808, 12.718558], [11.051153, 1.176186, 12.731675], [9.642631, -3.206745, 10.644724], [9.061322, 0.867369, 10.63689], [2.629792, 2.049537, 10.64482], [10.822828, 3.202255, 10.644629], [4.391299, 4.384423, 10.652558], [8.771243, 2.922401, 8.655191], [2.401467, 4.075605, 8.557774], [4.697404, 2.379983, 8.570891], [4.093133, 6.374237, 8.554681], [9.305796, -1.153481, 8.556887], [10.766295, 3.262599, 6.573261], [4.396911, 4.381885, 6.213555], [6.770423, 2.588183, 6.576078], [9.108468, 0.927105, 6.574031], [2.602325, 2.005619, 6.5738], [4.693566, -0.652319, 17.208182], [10.516734, 5.243432, 16.847706], [7.590505, -0.527765, 17.207951], [1.826484, -0.578354, 17.210229], [7.534852, 5.233551, 17.207412], [6.09978, 0.893754, 19.191038], [9.041949, -2.084303, 19.205041], [6.142929, 6.702741, 19.289341], [9.0783, 3.831817, 19.188831], [9.104147, 6.685722, 19.191925], [5.851414, 2.917528, 0.010574], [7.616285, 5.247906, 21.27878], [4.691691, -0.576242, 21.271041], [8.760929, 5.828033, 0.018408], [5.836336, 0.003885, 0.010669], [7.352841, 4.358038, 2.098411], [4.348474, -1.433931, 2.097524], [4.374321, 1.419974, 2.100617], [7.309692, -1.450949, 2.000107], [4.410671, 7.336095, 2.084407], [8.759055, 5.90411, 4.081267], [5.917769, 0.018241, 4.082037], [11.626137, 5.830146, 4.07922], [5.862116, 5.779556, 4.081498], [2.935887, 0.008359, 4.441743], [8.518966, 4.905513, 14.716188], [5.017655, 0.329852, 14.715649], [7.260473, -1.507954, 14.715418], [9.598518, -3.169032, 14.71337], [6.139389, 6.702547, 15.075893], [10.514018, 5.245711, 12.634258], [7.063145, 0.572632, 12.732562], [6.443167, 4.710195, 12.734768], [2.922576, -0.044512, 12.718558], [5.218513, -1.740134, 12.731675], [6.72631, 2.625896, 10.644724], [6.145001, 6.700009, 10.63689], [8.462433, 4.965857, 10.64482], [4.990188, 0.285934, 10.644629], [7.307619, -1.448218, 10.652558], [2.938603, 0.00608, 8.655191], [5.317788, -1.757035, 8.557774], [10.530045, 5.296304, 8.570891], [7.009453, 0.541597, 8.554681], [6.389475, 4.67916, 8.556887], [4.933654, 0.346279, 6.573261], [7.313232, -1.450756, 6.213555], [3.854103, 8.420824, 6.576078], [6.192147, 6.759746, 6.574031], [8.434966, 4.92194, 6.5738]]}}, {"cell": "Σ5(100) twist boundary with one Mo", "site": "in place of one Au, 0.0 Å from site 4, with like sites only 2.85 Å apart, 12 neighbours at 2.84–3.03 Å and the next at 4.07, +2.3 µB", "energy_from_the_grain_eV": -0.054, "dft_version": "0.2.0", "k_mesh": [4, 4, 2], "energy_eV": -1308149.7879818247, "stress_GPa": [[1.8749, -0.0507, -0.0317], [-0.0507, 1.7613, 0.0947], [-0.0317, 0.0947, 0.2592]], "total_site_moment_bohr_magnetons": 2.59, "start_made_by": "relaxation in the learned potential PET-OMat", "start_angstrom": {"symbols": ["Au", "Au", "Au", "Au", "Au", "Au", "Au", "Au", "Au", "Au", "Au", "Au", "Au", "Au", "Au", "Au", "Au", "Au", "Au", "Au", "Au", "Au", "Au", "Au", "Au", "Au", "Au", "Au", "Au", "Au", "Au", "Mo", "Au", "Au", "Au", "Au", "Au", "Au", "Au", "Au", "Au", "Au", "Au", "Au", "Au", "Au", "Au", "Au", "Au", "Au", "Au", "Au", "Au", "Au", "Au", "Au", "Au", "Au", "Au", "Au", "Au", "Au", "Au", "Au", "Au", "Au", "Au", "Au", "Au", "Au", "Au", "Au", "Au", "Au", "Au", "Au", "Au", "Au", "Au", "Au", "Au", "Au", "Au", "Au", "Au", "Au", "Au", "Au", "Au", "Au", "Au", "Au", "Au", "Au", "Au", "Au", "Au", "Au", "Au", "Au"], "cell": [[8.748961, -2.91632, 0.0], [2.91632, 8.748961, 0.0], [1.749792, -0.583264, 21.268301]], "positions": [[10.496802, 2.247093, 17.206066], [4.672683, 2.326477, 16.838796], [4.641009, 5.265051, 17.220294], [7.639671, 2.30141, 17.217309], [10.418823, -0.638933, 17.18271], [11.903226, 3.780472, 19.200254], [6.105663, 3.719638, 19.203306], [9.039143, 0.844408, 19.29132], [3.218629, 0.888449, 19.177959], [3.239948, 3.733953, 19.187275], [-0.000237, -0.017973, 0.01228], [10.515392, -0.603503, 21.277862], [10.504267, 2.322568, 21.277795], [2.913643, 2.891407, 0.015102], [2.899493, 5.814519, 0.008596], [1.508799, 1.433858, 2.10324], [10.169926, 1.468476, 2.09783], [10.192146, 4.32796, 2.105572], [4.383378, 4.373349, 2.002339], [7.317199, 1.498295, 2.093351], [2.923017, 2.981466, 4.08606], [2.986966, 5.842164, 4.07882], [5.788863, 2.915371, 4.091696], [8.776361, -0.054154, 4.096277], [8.759608, 2.931378, 4.454046], [2.730795, 2.029944, 14.709701], [10.88473, 3.270284, 14.717761], [4.364605, 4.390355, 14.668798], [6.688014, 2.714811, 14.725136], [9.055199, 0.878729, 15.080566], [4.712923, 2.297441, 12.642333], [4.141811, 6.452683, 12.735034], [9.401569, -1.035461, 12.759298], [8.728442, 2.905232, 12.72874], [11.093181, 1.258107, 12.727206], [9.68167, -3.197064, 10.696877], [9.087088, 0.906936, 10.646737], [2.658881, 2.07202, 10.670522], [10.89313, 3.2399, 10.663632], [4.413459, 4.42979, 10.709379], [8.802604, 2.944196, 8.672514], [2.419094, 4.098818, 8.575664], [4.711118, 2.402485, 8.600148], [4.109908, 6.379438, 8.500031], [9.34404, -1.139109, 8.592699], [10.763469, 3.289414, 6.568989], [4.398703, 4.391221, 6.2164], [6.772659, 2.602323, 6.595273], [9.116904, 0.940345, 6.587866], [2.624597, 2.030113, 6.595055], [4.645714, -0.696561, 17.19424], [10.498421, 5.235924, 16.852827], [7.554426, -0.553609, 17.217315], [1.778805, -0.616609, 17.218651], [7.495118, 5.197779, 17.182975], [6.069726, 0.862795, 19.189903], [9.017549, -2.103741, 19.206827], [6.121069, 6.674438, 19.284384], [9.052794, 3.813311, 19.190547], [9.072287, 6.658899, 19.191052], [5.836503, 2.902008, 0.013186], [7.598233, 5.233232, 21.280511], [4.670453, -0.592287, 21.269793], [8.744895, 5.814012, 0.024122], [5.817612, -0.014165, 0.015276], [7.341099, 4.354493, 2.108785], [4.337547, -1.439622, 2.102708], [4.366027, 1.413529, 2.102609], [7.301277, -1.45512, 2.008105], [4.39775, 7.328258, 2.082543], [8.748587, 5.909517, 4.092543], [5.910677, 0.020441, 4.090024], [11.616708, 5.821584, 4.082334], [5.847179, 5.786952, 4.086837], [2.935663, 0.018618, 4.450626], [8.533041, 4.944196, 14.709996], [5.06009, 0.334849, 14.739306], [7.306931, -1.503224, 14.713664], [9.641967, -3.165404, 14.677923], [6.065805, 6.712998, 15.017885], [10.564228, 5.234874, 12.650384], [7.084388, 0.600993, 12.738227], [6.430922, 4.792564, 12.748932], [2.961368, -0.069799, 12.740895], [5.311969, -1.715427, 12.706681], [6.741181, 2.654164, 10.647384], [6.127118, 6.717768, 10.668362], [8.488731, 4.979995, 10.658621], [5.018506, 0.296305, 10.633138], [7.356715, -1.436075, 10.656859], [2.948422, 0.014818, 8.667876], [5.319783, -1.748536, 8.584638], [10.556366, 5.318121, 8.577197], [7.035267, 0.543889, 8.555771], [6.402133, 4.697035, 8.577796], [4.947421, 0.359033, 6.590698], [7.317342, -1.440671, 6.22248], [3.865088, 8.463153, 6.577942], [6.20995, 6.77786, 6.57313], [8.436458, 4.938082, 6.591334]]}, "relaxed_by_dft_angstrom": {"symbols": ["Au", "Au", "Au", "Au", "Au", "Au", "Au", "Au", "Au", "Au", "Au", "Au", "Au", "Au", "Au", "Au", "Au", "Au", "Au", "Au", "Au", "Au", "Au", "Au", "Au", "Au", "Au", "Au", "Au", "Au", "Au", "Mo", "Au", "Au", "Au", "Au", "Au", "Au", "Au", "Au", "Au", "Au", "Au", "Au", "Au", "Au", "Au", "Au", "Au", "Au", "Au", "Au", "Au", "Au", "Au", "Au", "Au", "Au", "Au", "Au", "Au", "Au", "Au", "Au", "Au", "Au", "Au", "Au", "Au", "Au", "Au", "Au", "Au", "Au", "Au", "Au", "Au", "Au", "Au", "Au", "Au", "Au", "Au", "Au", "Au", "Au", "Au", "Au", "Au", "Au", "Au", "Au", "Au", "Au", "Au", "Au", "Au", "Au", "Au", "Au"], "cell": [[8.748961, -2.91632, 0.0], [2.91632, 8.748961, 0.0], [1.749792, -0.583264, 21.268301]], "positions": [[10.514223, 2.249785, 17.205674], [4.67785, 2.327152, 16.855466], [4.658991, 5.283779, 17.230228], [7.650645, 2.309909, 17.222939], [10.418266, -0.634618, 17.199083], [11.906141, 3.784422, 19.208103], [6.106406, 3.723963, 19.203535], [9.038896, 0.848999, 19.292899], [3.223696, 0.89417, 19.187898], [3.242119, 3.740545, 19.190786], [-0.002467, -0.017671, 0.015383], [10.510711, -0.603166, 21.277972], [10.501609, 2.32028, 21.282127], [2.908738, 2.895443, 0.018074], [2.898198, 5.815444, 0.013461], [1.507465, 1.43049, 2.101869], [10.168114, 1.468055, 2.097907], [10.189323, 4.322704, 2.110537], [4.380822, 4.369737, 2.002991], [7.312325, 1.49605, 2.092203], [2.915765, 2.981087, 4.086018], [2.994749, 5.838848, 4.081042], [5.777878, 2.906402, 4.08776], [8.771283, -0.056944, 4.084491], [8.761652, 2.930959, 4.442736], [2.720908, 2.035716, 14.720318], [10.860888, 3.261492, 14.708423], [4.365099, 4.381203, 14.700995], [6.696685, 2.704525, 14.727482], [9.054166, 0.873967, 15.088716], [4.718406, 2.334757, 12.641904], [4.149292, 6.446588, 12.739723], [9.390332, -1.069029, 12.746654], [8.755517, 2.8844, 12.724775], [11.096257, 1.217857, 12.724978], [9.669772, -3.198296, 10.664932], [9.089318, 0.892778, 10.637918], [2.658596, 2.071677, 10.65612], [10.859837, 3.232976, 10.664016], [4.412832, 4.426273, 10.675134], [8.79372, 2.941625, 8.658941], [2.418352, 4.098052, 8.562658], [4.71738, 2.402961, 8.580017], [4.108594, 6.386157, 8.530251], [9.329461, -1.134662, 8.568696], [10.76856, 3.290786, 6.569612], [4.398153, 4.389627, 6.22166], [6.779908, 2.601177, 6.581217], [9.126185, 0.943666, 6.570816], [2.622004, 2.019818, 6.589719], [4.663131, -0.683922, 17.20332], [10.503825, 5.232934, 16.845102], [7.558093, -0.551508, 17.21671], [1.798897, -0.609931, 17.224959], [7.515528, 5.207598, 17.195752], [6.076992, 0.86793, 19.197096], [9.015648, -2.107331, 19.208263], [6.126969, 6.681804, 19.293925], [9.059797, 3.812285, 19.19703], [9.076953, 6.661641, 19.19733], [5.832411, 2.901524, 0.013699], [7.595018, 5.229874, 21.280622], [4.671048, -0.591417, 21.274555], [8.740719, 5.812917, 0.029759], [5.818238, -0.015512, 0.016287], [7.335348, 4.353597, 2.109434], [4.330963, -1.442717, 2.105001], [4.361492, 1.410606, 2.098929], [7.300297, -1.463167, 2.005218], [4.394798, 7.323721, 2.081839], [8.75424, 5.907916, 4.086947], [5.90862, 0.014053, 4.085072], [11.623318, 5.81778, 4.083697], [5.850247, 5.779986, 4.091438], [2.937639, 0.014206, 4.451377], [8.53162, 4.936325, 14.709648], [5.04716, 0.352505, 14.739263], [7.285477, -1.498272, 14.710942], [9.627069, -3.158345, 14.706652], [6.108508, 6.71783, 15.035319], [10.551795, 5.258825, 12.644801], [7.081546, 0.595775, 12.739739], [6.445087, 4.753719, 12.738489], [2.940959, -0.02724, 12.739165], [5.257956, -1.706434, 12.726788], [6.750958, 2.6499, 10.644677], [6.147567, 6.724789, 10.666967], [8.486933, 4.986055, 10.655791], [5.011018, 0.309827, 10.641805], [7.336544, -1.430307, 10.660796], [2.95192, 0.020099, 8.665391], [5.331427, -1.739517, 8.57143], [10.548478, 5.319693, 8.574053], [7.033544, 0.554711, 8.556696], [6.40813, 4.701376, 8.570779], [4.951159, 0.355972, 6.585721], [7.325053, -1.441322, 6.214867], [3.86764, 8.446322, 6.579403], [6.210937, 6.775316, 6.57626], [8.437983, 4.937403, 6.582696]]}}, {"cell": "Σ5(100) twist boundary with one Mo", "site": "in place of one Au, 0.0 Å from site 5, 12 neighbours at 2.86–2.92 Å and the next at 4.12, +2.3 µB", "energy_from_the_grain_eV": 0.045, "dft_version": "0.2.0", "k_mesh": [4, 4, 2], "energy_eV": -1308149.6888974996, "stress_GPa": [[1.8782, -0.0289, -0.033], [-0.0289, 1.7858, 0.0058], [-0.033, 0.0058, 0.1514]], "total_site_moment_bohr_magnetons": 2.63, "start_made_by": "relaxation in the learned potential PET-OMat", "start_angstrom": {"symbols": ["Au", "Au", "Au", "Au", "Au", "Au", "Au", "Au", "Au", "Au", "Au", "Au", "Au", "Au", "Au", "Au", "Au", "Au", "Au", "Au", "Au", "Au", "Au", "Au", "Au", "Au", "Au", "Au", "Au", "Au", "Au", "Au", "Au", "Au", "Au", "Au", "Au", "Au", "Au", "Au", "Au", "Au", "Au", "Au", "Au", "Au", "Au", "Au", "Au", "Au", "Au", "Au", "Au", "Au", "Au", "Au", "Au", "Au", "Au", "Au", "Au", "Au", "Au", "Au", "Au", "Au", "Au", "Au", "Au", "Au", "Au", "Au", "Au", "Au", "Au", "Au", "Au", "Au", "Au", "Au", "Mo", "Au", "Au", "Au", "Au", "Au", "Au", "Au", "Au", "Au", "Au", "Au", "Au", "Au", "Au", "Au", "Au", "Au", "Au", "Au"], "cell": [[8.748961, -2.91632, 0.0], [2.91632, 8.748961, 0.0], [1.749792, -0.583264, 21.268301]], "positions": [[10.553426, 2.24831, 17.195551], [4.68071, 2.328163, 16.84611], [4.693168, 5.300517, 17.211038], [7.666517, 2.323311, 17.206909], [10.453926, -0.599548, 17.210117], [11.948546, 3.803075, 19.187594], [6.138057, 3.733845, 19.212958], [9.068971, 0.866165, 19.293783], [3.254534, 0.911337, 19.192986], [3.28645, 3.762337, 19.197436], [0.028807, -0.002705, 0.01358], [10.541368, -0.590591, 21.278323], [10.53998, 2.333531, 21.274823], [2.939362, 2.903038, 0.033049], [2.935292, 5.827593, 0.01125], [1.529702, 1.43502, 2.103062], [10.190144, 1.475217, 2.104771], [10.223284, 4.329636, 2.096893], [4.408444, 4.374178, 2.008742], [7.336616, 1.491125, 2.088645], [2.936439, 2.980223, 4.088749], [3.012443, 5.845755, 4.083112], [5.803051, 2.898854, 4.087485], [8.789708, -0.056941, 4.093308], [8.769766, 2.916468, 4.451659], [2.669601, 1.955241, 14.71615], [10.788581, 3.275783, 14.694148], [4.275746, 4.346403, 14.721512], [6.67581, 2.729576, 14.724042], [9.050373, 0.87377, 15.077599], [4.671978, 2.347943, 12.650835], [4.053174, 6.457712, 12.71672], [9.314552, -1.189567, 12.71588], [8.77268, 2.970962, 12.695735], [10.997453, 1.119267, 12.751774], [9.606874, -3.203794, 10.664629], [9.049265, 0.884193, 10.652057], [2.622614, 2.042307, 10.663815], [10.799862, 3.253288, 10.666309], [4.354937, 4.405084, 10.669328], [8.769065, 2.943349, 8.665984], [2.382967, 4.091718, 8.582423], [4.687888, 2.400261, 8.590941], [4.080054, 6.386096, 8.561985], [9.313055, -1.141615, 8.574192], [10.763204, 3.249688, 6.569712], [4.39173, 4.383524, 6.223451], [6.758023, 2.611528, 6.598515], [9.089063, 0.92909, 6.590992], [2.602791, 2.017191, 6.589398], [4.697034, -0.661213, 17.203077], [10.5156, 5.242266, 16.895485], [7.585917, -0.526964, 17.207314], [1.839472, -0.570041, 17.200661], [7.53375, 5.211674, 17.204234], [6.102253, 0.884528, 19.197423], [9.049589, -2.087627, 19.202958], [6.153139, 6.698055, 19.293914], [9.091293, 3.814533, 19.18341], [9.105866, 6.674427, 19.188324], [5.863886, 2.90657, 0.013748], [7.630934, 5.234495, 21.281927], [4.702258, -0.586522, 21.274144], [8.771255, 5.818703, 0.014422], [5.842806, -0.007777, 0.012111], [7.36624, 4.344142, 2.104377], [4.358144, -1.448514, 2.10206], [4.386114, 1.407914, 2.108662], [7.319049, -1.455466, 2.003135], [4.426451, 7.325343, 2.088905], [8.776358, 5.887696, 4.079997], [5.924329, 0.002845, 4.090861], [11.639012, 5.825101, 4.077092], [5.878374, 5.764676, 4.097672], [2.949461, 0.004885, 4.446627], [8.513319, 4.966946, 14.68924], [5.051141, 0.340329, 14.719038], [7.28375, -1.500955, 14.69482], [9.568843, -3.192622, 14.69777], [6.129784, 6.711707, 15.076825], [10.497345, 5.264991, 12.647629], [7.090745, 0.667913, 12.75296], [6.351567, 4.766938, 12.756715], [2.986311, -0.067799, 12.737651], [5.286983, -1.75321, 12.706626], [6.71545, 2.670868, 10.660759], [6.133607, 6.718476, 10.649979], [8.484913, 4.996294, 10.661815], [5.0042, 0.305547, 10.658005], [7.312056, -1.458547, 10.671193], [2.937399, 0.014359, 8.669265], [5.316705, -1.736069, 8.568084], [10.531229, 5.329918, 8.496653], [7.009048, 0.558874, 8.578564], [6.389395, 4.702495, 8.586164], [4.941972, 0.366305, 6.58321], [7.314998, -1.447278, 6.212643], [3.875484, 8.423101, 6.569391], [6.197418, 6.766807, 6.585662], [8.418023, 4.925794, 6.575085]]}, "relaxed_by_dft_angstrom": {"symbols": ["Au", "Au", "Au", "Au", "Au", "Au", "Au", "Au", "Au", "Au", "Au", "Au", "Au", "Au", "Au", "Au", "Au", "Au", "Au", "Au", "Au", "Au", "Au", "Au", "Au", "Au", "Au", "Au", "Au", "Au", "Au", "Au", "Au", "Au", "Au", "Au", "Au", "Au", "Au", "Au", "Au", "Au", "Au", "Au", "Au", "Au", "Au", "Au", "Au", "Au", "Au", "Au", "Au", "Au", "Au", "Au", "Au", "Au", "Au", "Au", "Au", "Au", "Au", "Au", "Au", "Au", "Au", "Au", "Au", "Au", "Au", "Au", "Au", "Au", "Au", "Au", "Au", "Au", "Au", "Au", "Mo", "Au", "Au", "Au", "Au", "Au", "Au", "Au", "Au", "Au", "Au", "Au", "Au", "Au", "Au", "Au", "Au", "Au", "Au", "Au"], "cell": [[8.748961, -2.91632, 0.0], [2.91632, 8.748961, 0.0], [1.749792, -0.583264, 21.268301]], "positions": [[10.540916, 2.254666, 17.212071], [4.68554, 2.328198, 16.837676], [4.68768, 5.293534, 17.218009], [7.660318, 2.33164, 17.2121], [10.462338, -0.60347, 17.212769], [11.946936, 3.801171, 19.19499], [6.137105, 3.734721, 19.217709], [9.067351, 0.865693, 19.298114], [3.254841, 0.914315, 19.197883], [3.284969, 3.762865, 19.203798], [0.028676, -0.004945, 0.017608], [10.53971, -0.59045, 21.282806], [10.534895, 2.334519, 21.27474], [2.938567, 2.903734, 0.032006], [2.936509, 5.828811, 0.017543], [1.526613, 1.433438, 2.105121], [10.188406, 1.475648, 2.100357], [10.219218, 4.328162, 2.096068], [4.406047, 4.373381, 2.00797], [7.33891, 1.493533, 2.091967], [2.933034, 2.9811, 4.081243], [3.003694, 5.842694, 4.084449], [5.797893, 2.897579, 4.084359], [8.793147, -0.061304, 4.093155], [8.769092, 2.91827, 4.452213], [2.669225, 2.007742, 14.704513], [10.824288, 3.26399, 14.712858], [4.330687, 4.349638, 14.711305], [6.681734, 2.680278, 14.712323], [9.05009, 0.877896, 15.087184], [4.673676, 2.346462, 12.63646], [4.098313, 6.439001, 12.725456], [9.330935, -1.139514, 12.729306], [8.758685, 2.922676, 12.709734], [11.027695, 1.171423, 12.733702], [9.62197, -3.196247, 10.662874], [9.053863, 0.884361, 10.640259], [2.618672, 2.05799, 10.650172], [10.805827, 3.240372, 10.662116], [4.374536, 4.403201, 10.656094], [8.76513, 2.941289, 8.662082], [2.391959, 4.088522, 8.562432], [4.689676, 2.395888, 8.574926], [4.083199, 6.385348, 8.559607], [9.305392, -1.139793, 8.560435], [10.761176, 3.26807, 6.573251], [4.388872, 4.384692, 6.214762], [6.764894, 2.611382, 6.586809], [9.098049, 0.935202, 6.58441], [2.601157, 2.009959, 6.576199], [4.703491, -0.652011, 17.207305], [10.512943, 5.244181, 16.883774], [7.59873, -0.529462, 17.222014], [1.836302, -0.579911, 17.215024], [7.53675, 5.2257, 17.218819], [6.102362, 0.885593, 19.202574], [9.051573, -2.090192, 19.207957], [6.153232, 6.699645, 19.300155], [9.088502, 3.819834, 19.190736], [9.106147, 6.679838, 19.198778], [5.861088, 2.904596, 0.017986], [7.629426, 5.235999, 21.286166], [4.697916, -0.584978, 21.280621], [8.77199, 5.82011, 0.017273], [5.844528, -0.007824, 0.017121], [7.363559, 4.34543, 2.103368], [4.358604, -1.449051, 2.100319], [4.38342, 1.406042, 2.107891], [7.321338, -1.458753, 2.003916], [4.424167, 7.326632, 2.097434], [8.770689, 5.888462, 4.079223], [5.93067, 0.001154, 4.08338], [11.631393, 5.819757, 4.082836], [5.872438, 5.764016, 4.092965], [2.948196, 0.002313, 4.440967], [8.507915, 4.930464, 14.709143], [5.003374, 0.337067, 14.708843], [7.251672, -1.493395, 14.714509], [9.580049, -3.161162, 14.714851], [6.12837, 6.711817, 15.087887], [10.502536, 5.265623, 12.662024], [7.065387, 0.613295, 12.735568], [6.406871, 4.742183, 12.74015], [2.936179, -0.045548, 12.727506], [5.243679, -1.740338, 12.719961], [6.717801, 2.649785, 10.650158], [6.135227, 6.716453, 10.640266], [8.473515, 4.991757, 10.660702], [4.983682, 0.300336, 10.64782], [7.309311, -1.446843, 10.66751], [2.936847, 0.017717, 8.657812], [5.316727, -1.735989, 8.560481], [10.53016, 5.317849, 8.543637], [7.006052, 0.56105, 8.566045], [6.382907, 4.698286, 8.567418], [4.94426, 0.36745, 6.57109], [7.31805, -1.450103, 6.217626], [3.867418, 8.424435, 6.575287], [6.19604, 6.770824, 6.578498], [8.424735, 4.934352, 6.578962]]}}, {"cell": "Σ5(100) twist boundary with one Mo", "site": "in place of one Au, 0.0 Å from site 1, with like sites only 2.70 Å apart, 10 neighbours at 2.67–2.95 Å and the next at 3.72, +2.2 µB", "energy_from_the_grain_eV": 0.176, "dft_version": "0.2.0", "k_mesh": [4, 4, 2], "energy_eV": -1308149.558287666, "stress_GPa": [[1.7942, -0.0367, -0.0238], [-0.0367, 1.7584, 0.0269], [-0.0238, 0.0269, 0.2349]], "total_site_moment_bohr_magnetons": 2.53, "start_made_by": "relaxation in the learned potential PET-OMat", "start_angstrom": {"symbols": ["Au", "Au", "Au", "Au", "Au", "Au", "Au", "Au", "Au", "Au", "Au", "Au", "Au", "Au", "Au", "Au", "Au", "Au", "Au", "Au", "Au", "Au", "Au", "Au", "Au", "Au", "Au", "Au", "Au", "Au", "Au", "Au", "Au", "Au", "Au", "Au", "Au", "Au", "Au", "Au", "Au", "Au", "Au", "Au", "Au", "Au", "Au", "Mo", "Au", "Au", "Au", "Au", "Au", "Au", "Au", "Au", "Au", "Au", "Au", "Au", "Au", "Au", "Au", "Au", "Au", "Au", "Au", "Au", "Au", "Au", "Au", "Au", "Au", "Au", "Au", "Au", "Au", "Au", "Au", "Au", "Au", "Au", "Au", "Au", "Au", "Au", "Au", "Au", "Au", "Au", "Au", "Au", "Au", "Au", "Au", "Au", "Au", "Au", "Au", "Au"], "cell": [[8.748961, -2.91632, 0.0], [2.91632, 8.748961, 0.0], [1.749792, -0.583264, 21.268301]], "positions": [[10.544493, 2.236547, 17.203085], [4.679115, 2.320139, 16.851562], [4.694441, 5.274112, 17.222576], [7.662256, 2.300205, 17.214175], [10.46273, -0.634196, 17.219308], [11.946106, 3.77086, 19.200325], [6.147884, 3.70532, 19.214755], [9.079678, 0.836299, 19.298952], [3.271025, 0.872617, 19.189616], [3.286393, 3.730197, 19.19613], [0.048462, -0.051724, 0.021539], [10.563668, -0.632229, 21.28966], [10.546002, 2.286794, 21.287408], [2.955502, 2.86625, 0.025255], [2.951308, 5.782287, 0.009074], [1.557692, 1.382448, 2.09908], [10.207924, 1.428106, 2.112029], [10.235981, 4.264296, 2.091364], [4.442696, 4.318732, 2.020562], [7.367421, 1.442921, 2.125664], [2.988933, 2.934872, 4.062568], [3.022143, 5.784652, 4.088053], [5.811658, 2.788767, 4.207427], [8.87448, -0.132956, 4.132564], [8.674669, 2.906933, 4.524522], [2.663001, 2.045272, 14.706134], [10.832728, 3.284252, 14.724751], [4.322059, 4.36635, 14.7115], [6.666574, 2.711157, 14.729974], [9.042622, 0.884361, 15.083379], [4.655204, 2.378474, 12.636722], [4.136096, 6.463578, 12.738933], [9.330046, -1.076769, 12.731752], [8.741316, 2.915544, 12.730265], [11.034522, 1.2287, 12.722917], [9.624546, -3.148934, 10.641822], [9.02653, 0.925027, 10.642905], [2.603364, 2.115148, 10.631774], [10.807078, 3.2589, 10.651279], [4.379312, 4.443372, 10.646603], [8.752383, 2.985181, 8.659828], [2.35753, 4.141726, 8.549135], [4.66177, 2.454375, 8.545096], [4.078602, 6.429175, 8.559842], [9.25551, -1.089379, 8.578265], [10.78003, 3.2994, 6.55708], [4.425658, 4.364098, 6.244634], [6.759172, 2.717532, 6.678611], [8.975403, 0.997351, 6.587157], [2.474219, 2.072563, 6.563486], [4.719125, -0.682178, 17.197558], [10.51549, 5.237358, 16.853679], [7.615821, -0.564545, 17.22651], [1.834233, -0.613629, 17.209725], [7.546729, 5.197565, 17.216495], [6.121186, 0.848764, 19.203728], [9.067887, -2.126875, 19.222573], [6.165386, 6.670724, 19.291838], [9.096442, 3.785665, 19.197423], [9.122367, 6.643172, 19.198206], [5.878133, 2.859683, 0.027732], [7.644172, 5.195486, 21.287044], [4.721225, -0.626822, 21.278374], [8.783145, 5.776056, 0.032965], [5.870544, -0.054002, 0.024553], [7.361354, 4.283247, 2.121274], [4.374776, -1.49487, 2.110925], [4.429196, 1.365152, 2.10183], [7.356882, -1.499515, 2.010693], [4.452695, 7.258757, 2.091915], [8.817774, 5.826514, 4.055177], [5.974777, -0.087548, 4.086281], [11.662613, 5.748632, 4.06557], [5.912822, 5.707919, 4.122357], [2.935793, -0.008775, 4.4214], [8.509076, 4.95484, 14.708662], [4.982351, 0.369652, 14.718933], [7.232187, -1.464263, 14.712939], [9.587012, -3.117904, 14.726336], [6.132448, 6.713686, 15.076203], [10.500148, 5.2941, 12.63377], [7.035799, 0.624997, 12.740094], [6.426775, 4.763392, 12.738354], [2.900532, 0.009736, 12.706966], [5.196744, -1.681951, 12.718815], [6.705388, 2.69457, 10.675277], [6.130592, 6.753397, 10.61151], [8.441159, 5.03165, 10.642027], [4.964205, 0.356448, 10.632082], [7.269178, -1.381751, 10.638414], [2.931957, 0.078381, 8.636655], [5.302264, -1.664701, 8.521609], [10.495565, 5.34141, 8.572886], [6.950656, 0.650893, 8.517215], [6.377303, 4.733423, 8.513003], [4.937247, 0.544042, 6.484602], [7.311344, -1.491519, 6.221798], [3.83068, 8.464058, 6.597712], [6.190091, 6.881361, 6.551716], [8.391089, 4.969185, 6.563871]]}, "relaxed_by_dft_angstrom": {"symbols": ["Au", "Au", "Au", "Au", "Au", "Au", "Au", "Au", "Au", "Au", "Au", "Au", "Au", "Au", "Au", "Au", "Au", "Au", "Au", "Au", "Au", "Au", "Au", "Au", "Au", "Au", "Au", "Au", "Au", "Au", "Au", "Au", "Au", "Au", "Au", "Au", "Au", "Au", "Au", "Au", "Au", "Au", "Au", "Au", "Au", "Au", "Au", "Mo", "Au", "Au", "Au", "Au", "Au", "Au", "Au", "Au", "Au", "Au", "Au", "Au", "Au", "Au", "Au", "Au", "Au", "Au", "Au", "Au", "Au", "Au", "Au", "Au", "Au", "Au", "Au", "Au", "Au", "Au", "Au", "Au", "Au", "Au", "Au", "Au", "Au", "Au", "Au", "Au", "Au", "Au", "Au", "Au", "Au", "Au", "Au", "Au", "Au", "Au", "Au", "Au"], "cell": [[8.748961, -2.91632, 0.0], [2.91632, 8.748961, 0.0], [1.749792, -0.583264, 21.268301]], "positions": [[10.550401, 2.233716, 17.204561], [4.684874, 2.323307, 16.850275], [4.698615, 5.271705, 17.222841], [7.668385, 2.302093, 17.211891], [10.462951, -0.639541, 17.219361], [11.947966, 3.771594, 19.198285], [6.148298, 3.704068, 19.211615], [9.078561, 0.837096, 19.296536], [3.270405, 0.874116, 19.190069], [3.287672, 3.728646, 19.195474], [0.044111, -0.039393, 0.020653], [10.553875, -0.628639, 21.28628], [10.546632, 2.295712, 21.276888], [2.948501, 2.867639, 0.019409], [2.945343, 5.797518, 0.003365], [1.540348, 1.398362, 2.104675], [10.205111, 1.441738, 2.096333], [10.23377, 4.288548, 2.093608], [4.416531, 4.346141, 1.995747], [7.353513, 1.46073, 2.095748], [2.955922, 2.94698, 4.067736], [3.014699, 5.799837, 4.085796], [5.796574, 2.866026, 4.103348], [8.827352, -0.096244, 4.10874], [8.728461, 2.911726, 4.466019], [2.671975, 2.043603, 14.711278], [10.831046, 3.281822, 14.725966], [4.322521, 4.366923, 14.712935], [6.673103, 2.710829, 14.727122], [9.049534, 0.884082, 15.086891], [4.664234, 2.374996, 12.640023], [4.1335, 6.458692, 12.745976], [9.333253, -1.073107, 12.745794], [8.738662, 2.915262, 12.724517], [11.034376, 1.228294, 12.724551], [9.624145, -3.151783, 10.656271], [9.040464, 0.918607, 10.6402], [2.610125, 2.102272, 10.647199], [10.804318, 3.256609, 10.646058], [4.374089, 4.432812, 10.654353], [8.745203, 2.969347, 8.651512], [2.382803, 4.127318, 8.550712], [4.687086, 2.425286, 8.553698], [4.070264, 6.421533, 8.566242], [9.282366, -1.09534, 8.572543], [10.764955, 3.322222, 6.559862], [4.403192, 4.367586, 6.233545], [6.764206, 2.639138, 6.585186], [9.059916, 0.987747, 6.575609], [2.555483, 2.041082, 6.576428], [4.720184, -0.680648, 17.200608], [10.515838, 5.238948, 16.851372], [7.617102, -0.560476, 17.224738], [1.836917, -0.617184, 17.215436], [7.548575, 5.196593, 17.214869], [6.120701, 0.850768, 19.198883], [9.064822, -2.126359, 19.218696], [6.165047, 6.668139, 19.289921], [9.099673, 3.789226, 19.192631], [9.122004, 6.645127, 19.19504], [5.873636, 2.874127, 0.019971], [7.643072, 5.207025, 21.282895], [4.710585, -0.62432, 21.274546], [8.784905, 5.787785, 0.028243], [5.860924, -0.043978, 0.018127], [7.372316, 4.31458, 2.104794], [4.372915, -1.473441, 2.113965], [4.400607, 1.373127, 2.090076], [7.335825, -1.484264, 2.015811], [4.442605, 7.285715, 2.09515], [8.801103, 5.874665, 4.072353], [5.953546, -0.009532, 4.105209], [11.647459, 5.774681, 4.078162], [5.896037, 5.736458, 4.105607], [2.941212, -0.011404, 4.442614], [8.509168, 4.950875, 14.708207], [4.993836, 0.371361, 14.724157], [7.230965, -1.463858, 14.715659], [9.587214, -3.116718, 14.735741], [6.135562, 6.720414, 15.082662], [10.506104, 5.28838, 12.64526], [7.039629, 0.623696, 12.738429], [6.424003, 4.755683, 12.737819], [2.899295, 0.005616, 12.726041], [5.194826, -1.690657, 12.729758], [6.705453, 2.676829, 10.658238], [6.123553, 6.741935, 10.634398], [8.446454, 5.014484, 10.650987], [4.963053, 0.335619, 10.649434], [7.282473, -1.397764, 10.65998], [2.921572, 0.053271, 8.659618], [5.291523, -1.709014, 8.559675], [10.505539, 5.350178, 8.573865], [6.980623, 0.600746, 8.5453], [6.36866, 4.705814, 8.530979], [4.929729, 0.41375, 6.559704], [7.313543, -1.451073, 6.228368], [3.837817, 8.468328, 6.594658], [6.158711, 6.814111, 6.574707], [8.39369, 4.955093, 6.565281]]}}], "run_times": ["r²SCAN equation of state in the DFT code (1 atoms): 14 s on 16 vCPUs (Intel Xeon).", "vibrations with the learned potential PET-OMat (108 atoms): 68 s on 16 vCPUs (Intel Xeon).", "search for sites, and vibrations, with the learned potential PET-OMat, 4 runs (96 to 108 atoms): 118 to 228 s each on 16 vCPUs (AMD EPYC).", "r²SCAN relaxation, 3 runs (96 to 108 atoms): 155 to 301 s each on 16 vCPUs (AMD EPYC, Intel Xeon).", "r²SCAN relaxation, 11 runs (96 to 108 atoms): 173 to 1,205 s each on 60 vCPUs (AMD EPYC, Intel Xeon).", "search for the boundary's structure with the learned potential PET-OMat, 3 runs (96 to 100 atoms): 54 to 71 s each on 16 vCPUs (AMD EPYC, Intel Xeon)."]}